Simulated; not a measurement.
{"series": "The resistance that Si adds to conductors' grain boundaries", "what_changes": "the conductor and its boundary, and with them the coverage, which is the calculated one nearest 3 guests per nm²", "about": "These values are gathered from the members' own records, and the series may have further members that aren't given here. A pair of members is compared in the methods that have both. The methods disagree on it if two put it in opposite orders, each by more than any stated margin, and it's otherwise too close to tell if one is within that margin. Signs are counted likewise. A percentage is null where the mean size is within the margin. Agreement between methods doesn't show that they're right.", "quantities": [{"quantity": "the added specific resistance, in fΩ m²", "methods_and_checks": [{"for": ["Si at the Σ11 (113)[1-10] symmetric tilt boundary of Cu (fcc), 3.14 per nm²", "Si at the Σ11 (332)[1-10] symmetric tilt boundary of Cu (fcc), 3.34 per nm²", "Si at the Σ13 (320)[001] symmetric tilt boundary of Cu (fcc), 4.34 per nm²", "Si at the Σ13 (431)[-111] symmetric tilt boundary of Cu (fcc), 3.07 per nm²", "Si at the Σ13 (510)[001] symmetric tilt boundary of Cu (fcc), 3.07 per nm²", "Si at the Σ17 (410)[001] symmetric tilt boundary of Cu (fcc), 3.79 per nm²", "Si at the Σ19 (331)[1-10] symmetric tilt boundary of Cu (fcc), 3.59 per nm²", "Si at the Σ27 (115)[1-10] symmetric tilt boundary of Cu (fcc), 3.01 per nm²", "Si at the Σ3 (111)[1-10] symmetric tilt boundary of Cu (fcc), 3.01 per nm²", "Si at the Σ3 (112)[1-10] symmetric tilt boundary of Cu (fcc), 3.19 per nm²", "Si at the Σ5 (001) twist boundary of Cu (fcc), 3.13 per nm²", "Si at the Σ5 (210)[001] symmetric tilt boundary of Cu (fcc), 3.5 per nm²", "Si at the Σ5 (310)[001] symmetric tilt boundary of Cu (fcc), 2.47 per nm²", "Si at the Σ7 (111) twist boundary of Cu (fcc), 2.58 per nm²", "Si at the Σ7 (321)[-111] symmetric tilt boundary of Cu (fcc), 4.18 per nm²", "Si at the Σ9 (114)[1-10] symmetric tilt boundary of Cu (fcc), 3.69 per nm²", "Si at the Σ9 (221)[1-10] symmetric tilt boundary of Cu (fcc), 2.61 per nm²", "Si at the (10-11)[1-210] symmetric tilt boundary of Ru (hcp), 2.53 per nm²", "Si at the (10-12)[1-210] symmetric tilt boundary of Ru (hcp), 2.92 per nm²", "Si at the (10-13)[1-210] symmetric tilt boundary of Ru (hcp), 2.25 per nm²", "Si at the (11-21)[1-100] symmetric tilt boundary of Ru (hcp), 2.39 per nm²", "Si at the (11-22)[1-100] symmetric tilt boundary of Ru (hcp), 4.23 per nm²", "Si at the (11-23)[1-100] symmetric tilt boundary of Ru (hcp), 3.63 per nm²", "Si at the (11-24)[1-100] symmetric tilt boundary of Ru (hcp), 3.1 per nm²", "Si at the (20-21)[1-210] symmetric tilt boundary of Ru (hcp), 4.18 per nm²", "Si at the (21-31) twin boundary of Ru (hcp), 3.21 per nm²", "Si at the Σ11 (113)[1-10] symmetric tilt boundary of Al (fcc), 2.52 per nm²", "Si at the Σ11 (113)[1-10] symmetric tilt boundary of Mo (bcc), 3.04 per nm²", "Si at the Σ11 (113)[1-10] symmetric tilt boundary of Rh (fcc), 2.78 per nm²", "Si at the Σ11 (332)[1-10] symmetric tilt boundary of Al (fcc), 2.67 per nm²", "Si at the Σ11 (332)[1-10] symmetric tilt boundary of Mo (bcc), 4.3 per nm²", "Si at the Σ13 (431)[-111] symmetric tilt boundary of Mo (bcc), 3.95 per nm²", "Si at the Σ13 (510)[001] symmetric tilt boundary of Al (fcc), 2.46 per nm²", "Si at the Σ13 (510)[001] symmetric tilt boundary of Mo (bcc), 3.95 per nm²", "Si at the Σ17 (530)[001] symmetric tilt boundary of Mo (bcc), 3.46 per nm²", "Si at the Σ19 (116)[1-10] symmetric tilt boundary of Mo (bcc), 3.27 per nm²", "Si at the Σ19 (331)[1-10] symmetric tilt boundary of Al (fcc), 2.88 per nm²", "Si at the Σ3 (110) twist boundary of Mo (bcc), 2.37 per nm²", "Si at the Σ3 (111)[1-10] symmetric tilt boundary of Al (fcc), 2.89 per nm²", "Si at the Σ3 (111)[1-10] symmetric tilt boundary of Mo (bcc), 2.91 per nm²", "Si at the Σ3 (111)[1-10] symmetric tilt boundary of Rh (fcc), 3.2 per nm²", "Si at the Σ3 (112)[1-10] symmetric tilt boundary of Al (fcc), 2.56 per nm²", "Si at the Σ3 (112)[1-10] symmetric tilt boundary of Mo (bcc), 2.74 per nm²", "Si at the Σ3 (112)[1-10] symmetric tilt boundary of Rh (fcc), 2.83 per nm²", "Si at the Σ5 (001) twist boundary of Al (fcc), 2.51 per nm²", "Si at the Σ5 (001) twist boundary of Mo (bcc), 2.01 per nm²", "Si at the Σ5 (001) twist boundary of Rh (fcc), 2.77 per nm²", "Si at the Σ5 (210)[001] symmetric tilt boundary of Al (fcc), 2.8 per nm²", "Si at the Σ5 (210)[001] symmetric tilt boundary of Mo (bcc), 1.13 per nm²", "Si at the Σ5 (210)[001] symmetric tilt boundary of Rh (fcc), 3.1 per nm²", "Si at the Σ5 (310)[001] symmetric tilt boundary of Al (fcc), 3.96 per nm²", "Si at the Σ5 (310)[001] symmetric tilt boundary of Mo (bcc), 3.19 per nm²", "Si at the Σ5 (310)[001] symmetric tilt boundary of Rh (fcc), 4.38 per nm²", "Si at the Σ7 (0001) twist boundary of Ru (hcp), 2.26 per nm²", "Si at the Σ7 (21-30)[0001] symmetric tilt boundary of Ru (hcp), 3.28 per nm²", "Si at the Σ7 (321)[-111] symmetric tilt boundary of Mo (bcc), 2.69 per nm²", "Si at the Σ7 (321)[-111] symmetric tilt boundary of Rh (fcc), 3.7 per nm²", "Si at the Σ9 (114)[1-10] symmetric tilt boundary of Mo (bcc), 2.37 per nm²", "Si at the Σ9 (114)[1-10] symmetric tilt boundary of Rh (fcc), 3.26 per nm²", "Si at the Σ9 (221)[1-10] symmetric tilt boundary of Mo (bcc), 3.36 per nm²", "Si at the Σ9 (221)[1-10] symmetric tilt boundary of Rh (fcc), 2.31 per nm²", "Si in place of Al at the (101)[010] symmetric tilt boundary of CuAl2 (θ phase), 4.34 per nm²", "Si in place of Al at the (112)[1-10] symmetric tilt boundary of CuAl2 (θ phase), 1.21 per nm²", "Si in place of Al at the (211) twin boundary of CuAl2 (θ phase), 2.71 per nm²", "Si in place of Al at the Σ11 (113)[1-10] symmetric tilt boundary of Al3Sc (L12), 1.81 per nm²", "Si in place of Al at the Σ3 (111)[1-10] symmetric tilt boundary of NiAl (CsCl type), 3.52 per nm²", "Si in place of Al at the Σ3 (111)[1-10] symmetric tilt boundary of RuAl (CsCl type), 3.24 per nm²", "Si in place of Al at the Σ3 (112)[1-10] symmetric tilt boundary of Al3Sc (L12), 1.22 per nm²", "Si in place of Al at the Σ3 (112)[1-10] symmetric tilt boundary of NiAl (CsCl type), 2.49 per nm²", "Si in place of Al at the Σ3 (112)[1-10] symmetric tilt boundary of RuAl (CsCl type), 2.29 per nm²", "Si in place of Al at the Σ5 (210)[001] symmetric tilt boundary of Al3Sc (L12), 2.68 per nm²", "Si in place of Al at the Σ5 (210)[001] symmetric tilt boundary of NiAl (CsCl type), 2.73 per nm²", "Si in place of Al at the Σ5 (210)[001] symmetric tilt boundary of RuAl (CsCl type), 2.51 per nm²", "Si in place of Al at the Σ5 (310)[001] symmetric tilt boundary of Al3Sc (L12), 1.89 per nm²", "Si in place of Al at the Σ5 (310)[001] symmetric tilt boundary of CuAl2 (θ phase), 2.2 per nm²", "Si in place of Al at the Σ5 (310)[001] symmetric tilt boundary of NiAl (CsCl type), 3.86 per nm²", "Si in place of Al at the Σ5 (310)[001] symmetric tilt boundary of RuAl (CsCl type), 3.55 per nm²", "Si in place of Al at the Σ7 (321)[-111] symmetric tilt boundary of NiAl (CsCl type), 3.26 per nm²", "Si in place of Al at the Σ7 (321)[-111] symmetric tilt boundary of RuAl (CsCl type), 3.0 per nm²", "Si in place of Al at the Σ9 (221)[1-10] symmetric tilt boundary of NiAl (CsCl type), 4.06 per nm²", "Si in place of Al at the Σ9 (221)[1-10] symmetric tilt boundary of RuAl (CsCl type), 3.75 per nm²", "Si in place of Co at the Σ11 (113)[1-10] symmetric tilt boundary of CoSi2 (fluorite), 2.13 per nm²", "Si in place of Co at the Σ3 (112)[1-10] symmetric tilt boundary of CoSi2 (fluorite), 2.89 per nm²", "Si in place of Co at the Σ5 (310)[001] symmetric tilt boundary of CoSi2 (fluorite), 1.12 per nm²", "Si in place of Co at the Σ9 (221)[1-10] symmetric tilt boundary of CoSi2 (fluorite), 2.36 per nm²", "Si in place of Cu at the (101)[010] symmetric tilt boundary of CuAl2 (θ phase), 4.34 per nm²", "Si in place of Cu at the (112)[1-10] symmetric tilt boundary of CuAl2 (θ phase), 1.21 per nm²", "Si in place of Cu at the (211) twin boundary of CuAl2 (θ phase), 2.71 per nm²", "Si in place of Cu at the Σ5 (310)[001] symmetric tilt boundary of CuAl2 (θ phase), 2.2 per nm²", "Si in place of Mo at the (112)[1-10] symmetric tilt boundary of MoSi2 (C11b), 2.44 per nm²", "Si in place of Ni at the (011) twin boundary of NiSi (MnP type), 3.01 per nm²", "Si in place of Ni at the (101) twin boundary of NiSi (MnP type), 1.98 per nm²", "Si in place of Ni at the (110) twin boundary of NiSi (MnP type), 2.94 per nm²", "Si in place of Ni at the (111) twin boundary of NiSi (MnP type), 2.63 per nm²", "Si in place of Ni at the Σ3 (111)[1-10] symmetric tilt boundary of NiAl (CsCl type), 3.52 per nm²", "Si in place of Ni at the Σ3 (112)[1-10] symmetric tilt boundary of NiAl (CsCl type), 2.49 per nm²", "Si in place of Ni at the Σ5 (210)[001] symmetric tilt boundary of NiAl (CsCl type), 2.73 per nm²", "Si in place of Ni at the Σ5 (310)[001] symmetric tilt boundary of NiAl (CsCl type), 3.86 per nm²", "Si in place of Ni at the Σ7 (321)[-111] symmetric tilt boundary of NiAl (CsCl type), 3.26 per nm²", "Si in place of Ni at the Σ9 (221)[1-10] symmetric tilt boundary of NiAl (CsCl type), 4.06 per nm²", "Si in place of Ru at the Σ3 (111)[1-10] symmetric tilt boundary of RuAl (CsCl type), 3.24 per nm²", "Si in place of Ru at the Σ3 (112)[1-10] symmetric tilt boundary of RuAl (CsCl type), 2.29 per nm²", "Si in place of Ru at the Σ5 (210)[001] symmetric tilt boundary of RuAl (CsCl type), 2.51 per nm²", "Si in place of Ru at the Σ5 (310)[001] symmetric tilt boundary of RuAl (CsCl type), 3.55 per nm²", "Si in place of Ru at the Σ7 (321)[-111] symmetric tilt boundary of RuAl (CsCl type), 3.0 per nm²", "Si in place of Ru at the Σ9 (221)[1-10] symmetric tilt boundary of RuAl (CsCl type), 3.75 per nm²", "Si in place of Sc at the Σ11 (113)[1-10] symmetric tilt boundary of Al3Sc (L12), 1.81 per nm²", "Si in place of Sc at the Σ3 (112)[1-10] symmetric tilt boundary of Al3Sc (L12), 1.22 per nm²", "Si in place of Sc at the Σ5 (210)[001] symmetric tilt boundary of Al3Sc (L12), 2.68 per nm²", "Si in place of Sc at the Σ5 (310)[001] symmetric tilt boundary of Al3Sc (L12), 1.89 per nm²", "Si in place of Ti at the (011) twin boundary of TiSi2 (C54), 3.53 per nm²", "Si in place of Ti at the (101) twin boundary of TiSi2 (C54), 2.49 per nm²", "Si in place of Ti at the (113) twin boundary of TiSi2 (C54), 2.79 per nm²", "Si in place of Ti at the (131) twin boundary of TiSi2 (C54), 2.74 per nm²"], "about": "Landauer transmission from plane-wave DFT, in r²SCAN, PBEsol and LAK (the meta-GGA of Lebeda, Aschebrock and Kümmel), across one flat, ordered boundary that r²SCAN relaxed from potentials' proposals. The resistance leaves out the perfect crystals' ballistic one. We found no usable measurement of what a known amount of an impurity adds to a boundary's resistance. On elemental metals' clean boundaries this method missed its lab check, as in earlier studies, since real polycrystals resisted up to several times as much. The guests are an ordered array, relaxed from the lowest site that a dilute search found."}, {"for": ["Si at the Σ11 (113)[1-10] symmetric tilt boundary of Ir (fcc), 2.72 per nm²", "Si at the Σ11 (113)[1-10] symmetric tilt boundary of W (bcc), 3.0 per nm²", "Si at the Σ11 (332)[1-10] symmetric tilt boundary of W (bcc), 4.25 per nm²", "Si at the Σ13 (431)[-111] symmetric tilt boundary of W (bcc), 3.91 per nm²", "Si at the Σ13 (510)[001] symmetric tilt boundary of W (bcc), 3.91 per nm²", "Si at the Σ17 (530)[001] symmetric tilt boundary of W (bcc), 3.42 per nm²", "Si at the Σ19 (116)[1-10] symmetric tilt boundary of W (bcc), 3.23 per nm²", "Si at the Σ3 (110) twist boundary of W (bcc), 2.35 per nm²", "Si at the Σ3 (111)[1-10] symmetric tilt boundary of Ir (fcc), 3.12 per nm²", "Si at the Σ3 (111)[1-10] symmetric tilt boundary of W (bcc), 2.87 per nm²", "Si at the Σ3 (112)[1-10] symmetric tilt boundary of Ir (fcc), 2.76 per nm²", "Si at the Σ3 (112)[1-10] symmetric tilt boundary of W (bcc), 2.71 per nm²", "Si at the Σ5 (001) twist boundary of Ir (fcc), 2.71 per nm²", "Si at the Σ5 (001) twist boundary of W (bcc), 1.99 per nm²", "Si at the Σ5 (210)[001] symmetric tilt boundary of Ir (fcc), 3.03 per nm²", "Si at the Σ5 (210)[001] symmetric tilt boundary of W (bcc), 1.11 per nm²", "Si at the Σ5 (310)[001] symmetric tilt boundary of Ir (fcc), 1.07 per nm²", "Si at the Σ5 (310)[001] symmetric tilt boundary of W (bcc), 3.15 per nm²", "Si at the Σ7 (321)[-111] symmetric tilt boundary of Ir (fcc), 3.62 per nm²", "Si at the Σ7 (321)[-111] symmetric tilt boundary of W (bcc), 2.66 per nm²", "Si at the Σ9 (114)[1-10] symmetric tilt boundary of Ir (fcc), 3.19 per nm²", "Si at the Σ9 (114)[1-10] symmetric tilt boundary of W (bcc), 2.35 per nm²", "Si at the Σ9 (221)[1-10] symmetric tilt boundary of Ir (fcc), 2.25 per nm²", "Si at the Σ9 (221)[1-10] symmetric tilt boundary of W (bcc), 1.11 per nm²"], "about": "Landauer transmission from plane-wave DFT, in r²SCAN, PBEsol, LAK (the meta-GGA of Lebeda, Aschebrock and Kümmel) and PBEsol+SOC (with spin–orbit coupling), across one flat, ordered boundary that r²SCAN relaxed from potentials' proposals. The resistance leaves out the perfect crystals' ballistic one. We found no usable measurement of what a known amount of an impurity adds to a boundary's resistance. On elemental metals' clean boundaries this method missed its lab check, as in earlier studies, since real polycrystals resisted up to several times as much. The guests are an ordered array, relaxed from the lowest site that a dilute search found."}], "members": [{"member": "Si at the Σ11 (113)[1-10] symmetric tilt boundary of Cu (fcc), 3.14 per nm²", "note": "The clean boundary has 0.065 fΩ m² in r²SCAN. In r²SCAN and PBEsol and LAK this cell or the clean one lacks the second, refined self-consistent run, so their difference is less sure.", "r²SCAN": 0.137, "PBEsol": 0.129, "LAK": 0.148}, {"member": "Si at the Σ11 (332)[1-10] symmetric tilt boundary of Cu (fcc), 3.34 per nm²", "note": "The clean boundary has 0.183 fΩ m² in r²SCAN. In r²SCAN and PBEsol and LAK this cell or the clean one lacks the second, refined self-consistent run, so their difference is less sure.", "r²SCAN": 0.091, "PBEsol": 0.079, "LAK": 0.103}, {"member": "Si at the Σ13 (320)[001] symmetric tilt boundary of Cu (fcc), 4.34 per nm²", "note": "The clean boundary has 0.117 fΩ m² in r²SCAN. In r²SCAN and PBEsol and LAK this cell or the clean one lacks the second, refined self-consistent run, so their difference is less sure.", "r²SCAN": 0.214, "PBEsol": 0.2, "LAK": 0.232}, {"member": "Si at the Σ13 (431)[-111] symmetric tilt boundary of Cu (fcc), 3.07 per nm²", "note": "The clean boundary has 0.141 fΩ m² in r²SCAN. In r²SCAN and PBEsol and LAK this cell or the clean one lacks the second, refined self-consistent run, so their difference is less sure.", "r²SCAN": 0.158, "PBEsol": 0.147, "LAK": 0.17}, {"member": "Si at the Σ13 (510)[001] symmetric tilt boundary of Cu (fcc), 3.07 per nm²", "note": "The clean boundary has 0.112 fΩ m² in r²SCAN. In r²SCAN and PBEsol and LAK this cell or the clean one lacks the second, refined self-consistent run, so their difference is less sure.", "r²SCAN": 0.151, "PBEsol": 0.143, "LAK": 0.162}, {"member": "Si at the Σ17 (410)[001] symmetric tilt boundary of Cu (fcc), 3.79 per nm²", "note": "The clean boundary has 0.129 fΩ m² in r²SCAN. In r²SCAN and PBEsol and LAK this cell or the clean one lacks the second, refined self-consistent run, so their difference is less sure.", "r²SCAN": 0.175, "PBEsol": 0.164, "LAK": 0.19}, {"member": "Si at the Σ19 (331)[1-10] symmetric tilt boundary of Cu (fcc), 3.59 per nm²", "note": "The clean boundary has 0.255 fΩ m² in r²SCAN. In r²SCAN and PBEsol and LAK this cell or the clean one lacks the second, refined self-consistent run, so their difference is less sure.", "r²SCAN": 0.109, "PBEsol": 0.094, "LAK": 0.124}, {"member": "Si at the Σ27 (115)[1-10] symmetric tilt boundary of Cu (fcc), 3.01 per nm²", "note": "The clean boundary has 0.121 fΩ m² in r²SCAN. The bicrystal in which it was searched was distorted even in its grains' middles, so thicker grains may have another form. In r²SCAN and PBEsol and LAK this cell or the clean one lacks the second, refined self-consistent run, so their difference is less sure. An atom moved by 0.6 Å in the last relaxation, so this form differs from the bicrystal's.", "r²SCAN": 0.153, "PBEsol": 0.138, "LAK": 0.166}, {"member": "Si at the Σ3 (111)[1-10] symmetric tilt boundary of Cu (fcc), 3.01 per nm²", "note": "The clean boundary has 0.0251 fΩ m² in r²SCAN. In r²SCAN the guest hardly binds to this boundary, if at all, so it wouldn't gather there. Its site lies 0.0 Å from the plane. In r²SCAN and PBEsol and LAK this cell or the clean one lacks the second, refined self-consistent run, so their difference is less sure.", "r²SCAN": 0.107, "PBEsol": 0.0978, "LAK": 0.117}, {"member": "Si at the Σ3 (112)[1-10] symmetric tilt boundary of Cu (fcc), 3.19 per nm²", "note": "The clean boundary has 0.105 fΩ m² in r²SCAN. In r²SCAN and PBEsol and LAK this cell or the clean one lacks the second, refined self-consistent run, so their difference is less sure.", "r²SCAN": 0.142, "PBEsol": 0.135, "LAK": 0.152}, {"member": "Si at the Σ5 (001) twist boundary of Cu (fcc), 3.13 per nm²", "note": "The clean boundary has 0.158 fΩ m² in r²SCAN. From its start at the searched site the grains slid by 0.5 Å, and neighbours' distances changed by up to 0.5 Å. So the boundary has changed its form, and the added resistance includes that. In r²SCAN and PBEsol and LAK this cell or the clean one lacks the second, refined self-consistent run, so their difference is less sure.", "r²SCAN": 0.144, "PBEsol": 0.13, "LAK": 0.161}, {"member": "Si at the Σ5 (210)[001] symmetric tilt boundary of Cu (fcc), 3.5 per nm²", "note": "The clean boundary has 0.141 fΩ m² in r²SCAN. From its start at the searched site the grains slid by 1.3 Å, and neighbours' distances changed by up to 1.0 Å. So the boundary has changed its form, and the added resistance includes that. In r²SCAN and PBEsol and LAK this cell or the clean one lacks the second, refined self-consistent run, so their difference is less sure.", "r²SCAN": 0.227, "PBEsol": 0.211, "LAK": 0.248}, {"member": "Si at the Σ5 (310)[001] symmetric tilt boundary of Cu (fcc), 2.47 per nm²", "note": "The clean boundary has 0.153 fΩ m² in r²SCAN. In r²SCAN and PBEsol and LAK this cell or the clean one lacks the second, refined self-consistent run, so their difference is less sure.", "r²SCAN": 0.113, "PBEsol": 0.102, "LAK": 0.126}, {"member": "Si at the Σ7 (111) twist boundary of Cu (fcc), 2.58 per nm²", "note": "The clean boundary has 0.104 fΩ m² in r²SCAN. From its start at the searched site the grains slid by 0.4 Å, and neighbours' distances changed by up to 1.7 Å. So the boundary has changed its form, and the added resistance includes that. In r²SCAN and PBEsol and LAK this cell or the clean one lacks the second, refined self-consistent run, so their difference is less sure.", "r²SCAN": 0.066, "PBEsol": 0.059, "LAK": 0.074}, {"member": "Si at the Σ7 (321)[-111] symmetric tilt boundary of Cu (fcc), 4.18 per nm²", "note": "The clean boundary has 0.157 fΩ m² in r²SCAN. In r²SCAN and PBEsol and LAK this cell or the clean one lacks the second, refined self-consistent run, so their difference is less sure.", "r²SCAN": 0.186, "PBEsol": 0.173, "LAK": 0.202}, {"member": "Si at the Σ9 (114)[1-10] symmetric tilt boundary of Cu (fcc), 3.69 per nm²", "note": "The clean boundary has 0.118 fΩ m² in r²SCAN. Few or none of the search's random starts led straight to this form, so a lower one may well exist. In r²SCAN and PBEsol and LAK this cell or the clean one lacks the second, refined self-consistent run, so their difference is less sure.", "r²SCAN": 0.17, "PBEsol": 0.154, "LAK": 0.185}, {"member": "Si at the Σ9 (221)[1-10] symmetric tilt boundary of Cu (fcc), 2.61 per nm²", "note": "The clean boundary has 0.25 fΩ m² in r²SCAN. In r²SCAN and PBEsol and LAK this cell or the clean one lacks the second, refined self-consistent run, so their difference is less sure.", "r²SCAN": 0.042, "PBEsol": 0.034, "LAK": 0.053}, {"member": "Si at the (10-11)[1-210] symmetric tilt boundary of Ru (hcp), 2.53 per nm²", "note": "The clean boundary has 0.284 fΩ m² in r²SCAN. In r²SCAN and PBEsol and LAK this cell or the clean one lacks the second, refined self-consistent run, so their difference is less sure.", "r²SCAN": 0.254, "PBEsol": 0.258, "LAK": 0.254}, {"member": "Si at the (10-12)[1-210] symmetric tilt boundary of Ru (hcp), 2.92 per nm²", "note": "The clean boundary has 0.544 fΩ m² in r²SCAN. In r²SCAN and PBEsol and LAK this cell or the clean one lacks the second, refined self-consistent run, so their difference is less sure. In the transmission's longer slab r²SCAN leaves a force of 0.13 eV/Å on a relaxed atom.", "r²SCAN": 0.017, "PBEsol": 0.016, "LAK": 0.015}, {"member": "Si at the (10-13)[1-210] symmetric tilt boundary of Ru (hcp), 2.25 per nm²", "note": "The clean boundary has 0.319 fΩ m² in r²SCAN. In r²SCAN and PBEsol and LAK this cell or the clean one lacks the second, refined self-consistent run, so their difference is less sure. In the transmission's longer slab r²SCAN leaves a force of 0.16 eV/Å on a relaxed atom.", "r²SCAN": 0.149, "PBEsol": 0.147, "LAK": 0.152}, {"member": "Si at the (11-21)[1-100] symmetric tilt boundary of Ru (hcp), 2.39 per nm²", "note": "The clean boundary has 0.396 fΩ m² in r²SCAN. From its start at the searched site the grains slid by 0.4 Å, and neighbours' distances changed by up to 0.3 Å. So the boundary has changed its form, and the added resistance includes that. In r²SCAN and PBEsol and LAK this cell or the clean one lacks the second, refined self-consistent run, so their difference is less sure.", "r²SCAN": 0.149, "PBEsol": 0.151, "LAK": 0.149}, {"member": "Si at the (11-22)[1-100] symmetric tilt boundary of Ru (hcp), 4.23 per nm²", "note": "The clean boundary has 0.392 fΩ m² in r²SCAN. In r²SCAN and PBEsol and LAK this cell or the clean one lacks the second, refined self-consistent run, so their difference is less sure.", "r²SCAN": 0.34, "PBEsol": 0.34, "LAK": 0.343}, {"member": "Si at the (11-23)[1-100] symmetric tilt boundary of Ru (hcp), 3.63 per nm²", "note": "The clean boundary has 0.649 fΩ m² in r²SCAN. From its start at the searched site the grains slid by 0.6 Å, and neighbours' distances changed by up to 0.5 Å. So the boundary has changed its form, and the added resistance includes that. In r²SCAN and PBEsol and LAK this cell or the clean one lacks the second, refined self-consistent run, so their difference is less sure. In the transmission's longer slab r²SCAN leaves a force of 0.13 eV/Å on a relaxed atom.", "r²SCAN": 0.169, "PBEsol": 0.172, "LAK": 0.168}, {"member": "Si at the (11-24)[1-100] symmetric tilt boundary of Ru (hcp), 3.1 per nm²", "note": "The clean boundary has 0.743 fΩ m² in r²SCAN. In r²SCAN and PBEsol and LAK this cell or the clean one lacks the second, refined self-consistent run, so their difference is less sure. In the transmission's longer slab r²SCAN leaves a force of 0.18 eV/Å on a relaxed atom.", "r²SCAN": -0.09, "PBEsol": -0.092, "LAK": -0.085}, {"member": "Si at the (20-21)[1-210] symmetric tilt boundary of Ru (hcp), 4.18 per nm²", "note": "The clean boundary has 0.466 fΩ m² in r²SCAN. In r²SCAN and PBEsol and LAK this cell or the clean one lacks the second, refined self-consistent run, so their difference is less sure. In the transmission's longer slab r²SCAN leaves a force of 0.17 eV/Å on a relaxed atom.", "r²SCAN": 0.223, "PBEsol": 0.216, "LAK": 0.23}, {"member": "Si at the (21-31) twin boundary of Ru (hcp), 3.21 per nm²", "note": "The clean boundary has 0.767 fΩ m² in r²SCAN. From its start at the searched site the grains slid by 0.4 Å, and neighbours' distances changed by up to 0.4 Å. So the boundary has changed its form, and the added resistance includes that. In r²SCAN and PBEsol and LAK this cell or the clean one lacks the second, refined self-consistent run, so their difference is less sure.", "r²SCAN": 0.217, "PBEsol": 0.217, "LAK": 0.215}, {"member": "Si at the Σ11 (113)[1-10] symmetric tilt boundary of Al (fcc), 2.52 per nm²", "note": "The clean boundary has 0.347 fΩ m² in r²SCAN. In r²SCAN and PBEsol and LAK this cell or the clean one lacks the second, refined self-consistent run, so their difference is less sure.", "r²SCAN": 0.012, "PBEsol": 0.01, "LAK": 0.013}, {"member": "Si at the Σ11 (113)[1-10] symmetric tilt boundary of Ir (fcc), 2.72 per nm²", "note": "The clean boundary has 0.284 fΩ m² in r²SCAN. In r²SCAN and PBEsol and LAK and PBEsol+SOC this cell or the clean one lacks the second, refined self-consistent run, so their difference is less sure.", "r²SCAN": 0.188, "PBEsol": 0.186, "LAK": 0.195, "PBEsol+SOC": 0.181}, {"member": "Si at the Σ11 (113)[1-10] symmetric tilt boundary of Mo (bcc), 3.04 per nm²", "note": "The clean boundary has 0.858 fΩ m² in r²SCAN. In r²SCAN and PBEsol and LAK this cell or the clean one lacks the second, refined self-consistent run, so their difference is less sure. In the transmission's longer slab r²SCAN leaves a force of 0.17 eV/Å on a relaxed atom.", "r²SCAN": 0.267, "PBEsol": 0.25, "LAK": 0.291}, {"member": "Si at the Σ11 (113)[1-10] symmetric tilt boundary of Rh (fcc), 2.78 per nm²", "note": "The clean boundary has 0.194 fΩ m² in r²SCAN. In r²SCAN and PBEsol and LAK this cell or the clean one lacks the second, refined self-consistent run, so their difference is less sure.", "r²SCAN": 0.139, "PBEsol": 0.141, "LAK": 0.137}, {"member": "Si at the Σ11 (113)[1-10] symmetric tilt boundary of W (bcc), 3.0 per nm²", "note": "The clean boundary has 1.34 fΩ m² in r²SCAN. The methods differ by more than twofold on what the guest adds, so its size is unsettled. In r²SCAN and PBEsol and LAK and PBEsol+SOC this cell or the clean one lacks the second, refined self-consistent run, so their difference is less sure.", "r²SCAN": 0.33, "PBEsol": 0.27, "LAK": 0.49, "PBEsol+SOC": 0.25}, {"member": "Si at the Σ11 (332)[1-10] symmetric tilt boundary of Al (fcc), 2.67 per nm²", "note": "The clean boundary has 0.367 fΩ m² in r²SCAN. In r²SCAN and PBEsol and LAK this cell or the clean one lacks the second, refined self-consistent run, so their difference is less sure.", "r²SCAN": -0.016, "PBEsol": -0.012, "LAK": -0.016}, {"member": "Si at the Σ11 (332)[1-10] symmetric tilt boundary of Mo (bcc), 4.3 per nm²", "note": "The clean boundary has 0.914 fΩ m² in r²SCAN. From its start at the searched site the grains slid by 0.5 Å, and neighbours' distances changed by up to 0.2 Å. So the boundary has changed its form, and the added resistance includes that. In r²SCAN and PBEsol and LAK this cell or the clean one lacks the second, refined self-consistent run, so their difference is less sure. In the transmission's longer slab r²SCAN leaves a force of 0.14 eV/Å on a relaxed atom.", "r²SCAN": 0.097, "PBEsol": 0.078, "LAK": 0.118}, {"member": "Si at the Σ11 (332)[1-10] symmetric tilt boundary of W (bcc), 4.25 per nm²", "note": "The clean boundary has 1.74 fΩ m² in r²SCAN. In r²SCAN and PBEsol and LAK and PBEsol+SOC this cell or the clean one lacks the second, refined self-consistent run, so their difference is less sure. In the transmission's longer slab r²SCAN leaves a force of 0.13 eV/Å on a relaxed atom.", "r²SCAN": -0.41, "PBEsol": -0.3, "LAK": -0.78, "PBEsol+SOC": -0.56}, {"member": "Si at the Σ13 (431)[-111] symmetric tilt boundary of Mo (bcc), 3.95 per nm²", "note": "The clean boundary has 0.811 fΩ m² in r²SCAN. In r²SCAN and PBEsol and LAK this cell or the clean one lacks the second, refined self-consistent run, so their difference is less sure. In the transmission's longer slab r²SCAN leaves a force of 0.12 eV/Å on a relaxed atom.", "r²SCAN": 0.265, "PBEsol": 0.245, "LAK": 0.293}, {"member": "Si at the Σ13 (431)[-111] symmetric tilt boundary of W (bcc), 3.91 per nm²", "note": "The clean boundary has 1.48 fΩ m² in r²SCAN. From its start at the searched site the grains slid by 0.7 Å, and neighbours' distances changed by up to 1.5 Å. So the boundary has changed its form, and the added resistance includes that. The methods differ by more than twofold on what the guest adds, so its size is unsettled. In r²SCAN and PBEsol and LAK and PBEsol+SOC this cell or the clean one lacks the second, refined self-consistent run, so their difference is less sure. In the transmission's longer slab r²SCAN leaves a force of 0.12 eV/Å on a relaxed atom.", "r²SCAN": 0.04, "PBEsol": 0.05, "LAK": -0.1, "PBEsol+SOC": 0.03}, {"member": "Si at the Σ13 (510)[001] symmetric tilt boundary of Al (fcc), 2.46 per nm²", "note": "The clean boundary has 0.298 fΩ m² in r²SCAN. In r²SCAN and PBEsol and LAK this cell or the clean one lacks the second, refined self-consistent run, so their difference is less sure.", "r²SCAN": -0.016, "PBEsol": -0.019, "LAK": -0.016}, {"member": "Si at the Σ13 (510)[001] symmetric tilt boundary of Mo (bcc), 3.95 per nm²", "note": "The clean boundary has 0.588 fΩ m² in r²SCAN. In r²SCAN and PBEsol and LAK this cell or the clean one lacks the second, refined self-consistent run, so their difference is less sure.", "r²SCAN": 0.295, "PBEsol": 0.285, "LAK": 0.308}, {"member": "Si at the Σ13 (510)[001] symmetric tilt boundary of W (bcc), 3.91 per nm²", "note": "The clean boundary has 0.788 fΩ m² in r²SCAN. In r²SCAN and PBEsol and LAK and PBEsol+SOC this cell or the clean one lacks the second, refined self-consistent run, so their difference is less sure.", "r²SCAN": 0.544, "PBEsol": 0.477, "LAK": 0.606, "PBEsol+SOC": 0.584}, {"member": "Si at the Σ17 (530)[001] symmetric tilt boundary of Mo (bcc), 3.46 per nm²", "note": "The clean boundary has 0.861 fΩ m² in r²SCAN. In r²SCAN and PBEsol and LAK this cell or the clean one lacks the second, refined self-consistent run, so their difference is less sure.", "r²SCAN": -0.029, "PBEsol": -0.016, "LAK": -0.052}, {"member": "Si at the Σ17 (530)[001] symmetric tilt boundary of W (bcc), 3.42 per nm²", "note": "The clean boundary has 1.55 fΩ m² in r²SCAN. From its start at the searched site the grains slid by 0.7 Å, and neighbours' distances changed by up to 0.6 Å. So the boundary has changed its form, and the added resistance includes that. The methods differ by more than twofold on what the guest adds, so its size is unsettled. In r²SCAN and PBEsol and LAK and PBEsol+SOC this cell or the clean one lacks the second, refined self-consistent run, so their difference is less sure. In the transmission's longer slab r²SCAN leaves a force of 0.13 eV/Å on a relaxed atom.", "r²SCAN": -0.03, "PBEsol": 0.0, "LAK": -0.13, "PBEsol+SOC": 0.08}, {"member": "Si at the Σ19 (116)[1-10] symmetric tilt boundary of Mo (bcc), 3.27 per nm²", "note": "The clean boundary has 0.851 fΩ m² in r²SCAN. In r²SCAN and PBEsol and LAK this cell or the clean one lacks the second, refined self-consistent run, so their difference is less sure. An atom moved by 0.2 Å in the last relaxation, so this form differs from the bicrystal's.", "r²SCAN": 0.129, "PBEsol": 0.114, "LAK": 0.141}, {"member": "Si at the Σ19 (116)[1-10] symmetric tilt boundary of W (bcc), 3.23 per nm²", "note": "The clean boundary has 1.3 fΩ m² in r²SCAN. The methods differ by more than twofold on what the guest adds, so its size is unsettled. In r²SCAN and PBEsol and LAK and PBEsol+SOC this cell or the clean one lacks the second, refined self-consistent run, so their difference is less sure. In the transmission's longer slab r²SCAN leaves a force of 0.11 eV/Å on a relaxed atom.", "r²SCAN": 0.11, "PBEsol": 0.16, "LAK": -0.04, "PBEsol+SOC": 0.2}, {"member": "Si at the Σ19 (331)[1-10] symmetric tilt boundary of Al (fcc), 2.88 per nm²", "note": "The clean boundary has 0.373 fΩ m² in r²SCAN. In r²SCAN and PBEsol and LAK this cell or the clean one lacks the second, refined self-consistent run, so their difference is less sure.", "r²SCAN": 0.01, "PBEsol": 0.007, "LAK": 0.011}, {"member": "Si at the Σ3 (110) twist boundary of Mo (bcc), 2.37 per nm²", "note": "The clean boundary has 0.76 fΩ m² in r²SCAN. In r²SCAN and PBEsol and LAK this cell or the clean one lacks the second, refined self-consistent run, so their difference is less sure.", "r²SCAN": 0.19, "PBEsol": 0.167, "LAK": 0.212}, {"member": "Si at the Σ3 (110) twist boundary of W (bcc), 2.35 per nm²", "note": "The clean boundary has 1.51 fΩ m² in r²SCAN. The methods differ by more than twofold on what the guest adds, so its size is unsettled. In r²SCAN and PBEsol and LAK and PBEsol+SOC this cell or the clean one lacks the second, refined self-consistent run, so their difference is less sure.", "r²SCAN": 0.17, "PBEsol": 0.17, "LAK": 0.02, "PBEsol+SOC": 0.05}, {"member": "Si at the Σ3 (111)[1-10] symmetric tilt boundary of Al (fcc), 2.89 per nm²", "note": "The clean boundary has 0.136 fΩ m² in r²SCAN. In r²SCAN the guest hardly binds to this boundary, if at all, so it wouldn't gather there. Its site lies 0.0 Å from the plane. In r²SCAN and PBEsol and LAK this cell or the clean one lacks the second, refined self-consistent run, so their difference is less sure.", "r²SCAN": 0.086, "PBEsol": 0.063, "LAK": 0.094}, {"member": "Si at the Σ3 (111)[1-10] symmetric tilt boundary of Ir (fcc), 3.12 per nm²", "note": "The clean boundary has 0.0979 fΩ m² in r²SCAN. In r²SCAN and PBEsol and LAK and PBEsol+SOC this cell or the clean one lacks the second, refined self-consistent run, so their difference is less sure.", "r²SCAN": 0.305, "PBEsol": 0.292, "LAK": 0.319, "PBEsol+SOC": 0.276}, {"member": "Si at the Σ3 (111)[1-10] symmetric tilt boundary of Mo (bcc), 2.91 per nm²", "note": "The clean boundary has 0.785 fΩ m² in r²SCAN.", "r²SCAN": 0.198, "PBEsol": 0.169, "LAK": 0.244}, {"member": "Si at the Σ3 (111)[1-10] symmetric tilt boundary of Rh (fcc), 3.2 per nm²", "note": "The clean boundary has 0.0737 fΩ m² in r²SCAN. In r²SCAN and PBEsol and LAK this cell or the clean one lacks the second, refined self-consistent run, so their difference is less sure.", "r²SCAN": 0.233, "PBEsol": 0.232, "LAK": 0.237}, {"member": "Si at the Σ3 (111)[1-10] symmetric tilt boundary of W (bcc), 2.87 per nm²", "note": "The clean boundary has 1.47 fΩ m² in r²SCAN. In r²SCAN and PBEsol and LAK and PBEsol+SOC this cell or the clean one lacks the second, refined self-consistent run, so their difference is less sure.", "r²SCAN": -0.09, "PBEsol": -0.12, "LAK": -0.11, "PBEsol+SOC": -0.07}, {"member": "Si at the Σ3 (112)[1-10] symmetric tilt boundary of Al (fcc), 2.56 per nm²", "note": "The clean boundary has 0.339 fΩ m² in r²SCAN. From its start at the searched site the grains slid by 0.2 Å, and neighbours' distances changed by up to 1.1 Å. So the boundary has changed its form, and the added resistance includes that. In r²SCAN and PBEsol and LAK this cell or the clean one lacks the second, refined self-consistent run, so their difference is less sure.", "r²SCAN": -0.016, "PBEsol": -0.015, "LAK": -0.014}, {"member": "Si at the Σ3 (112)[1-10] symmetric tilt boundary of Ir (fcc), 2.76 per nm²", "note": "The clean boundary has 0.575 fΩ m² in r²SCAN. In r²SCAN and PBEsol and LAK and PBEsol+SOC this cell or the clean one lacks the second, refined self-consistent run, so their difference is less sure.", "r²SCAN": 0.135, "PBEsol": 0.13, "LAK": 0.144, "PBEsol+SOC": 0.113}, {"member": "Si at the Σ3 (112)[1-10] symmetric tilt boundary of Mo (bcc), 2.74 per nm²", "note": "The clean boundary has 0.66 fΩ m² in r²SCAN. In r²SCAN and PBEsol and LAK this cell or the clean one lacks the second, refined self-consistent run, so their difference is less sure. In the transmission's longer slab r²SCAN leaves a force of 0.12 eV/Å on a relaxed atom.", "r²SCAN": 0.286, "PBEsol": 0.256, "LAK": 0.324}, {"member": "Si at the Σ3 (112)[1-10] symmetric tilt boundary of Rh (fcc), 2.83 per nm²", "note": "The clean boundary has 0.368 fΩ m² in r²SCAN. In r²SCAN and PBEsol and LAK this cell or the clean one lacks the second, refined self-consistent run, so their difference is less sure.", "r²SCAN": 0.109, "PBEsol": 0.101, "LAK": 0.114}, {"member": "Si at the Σ3 (112)[1-10] symmetric tilt boundary of W (bcc), 2.71 per nm²", "note": "The clean boundary has 0.996 fΩ m² in r²SCAN. In r²SCAN and PBEsol and LAK and PBEsol+SOC this cell or the clean one lacks the second, refined self-consistent run, so their difference is less sure. In the transmission's longer slab r²SCAN leaves a force of 0.12 eV/Å on a relaxed atom.", "r²SCAN": 0.509, "PBEsol": 0.409, "LAK": 0.63, "PBEsol+SOC": 0.48}, {"member": "Si at the Σ5 (001) twist boundary of Al (fcc), 2.51 per nm²", "note": "The clean boundary has 0.282 fΩ m² in r²SCAN. From its start at the searched site the grains slid by 0.1 Å, and neighbours' distances changed by up to 1.2 Å. So the boundary has changed its form, and the added resistance includes that. In r²SCAN and PBEsol and LAK this cell or the clean one lacks the second, refined self-consistent run, so their difference is less sure.", "r²SCAN": 0.013, "PBEsol": 0.012, "LAK": 0.013}, {"member": "Si at the Σ5 (001) twist boundary of Ir (fcc), 2.71 per nm²", "note": "The clean boundary has 0.604 fΩ m² in r²SCAN. In r²SCAN and PBEsol and LAK and PBEsol+SOC this cell or the clean one lacks the second, refined self-consistent run, so their difference is less sure.", "r²SCAN": 0.073, "PBEsol": 0.057, "LAK": 0.087, "PBEsol+SOC": 0.061}, {"member": "Si at the Σ5 (001) twist boundary of Mo (bcc), 2.01 per nm²", "note": "The clean boundary has 1.12 fΩ m² in r²SCAN. In r²SCAN and PBEsol and LAK this cell or the clean one lacks the second, refined self-consistent run, so their difference is less sure. In the transmission's longer slab r²SCAN leaves a force of 0.11 eV/Å on a relaxed atom.", "r²SCAN": -0.03, "PBEsol": -0.04, "LAK": -0.03}, {"member": "Si at the Σ5 (001) twist boundary of Rh (fcc), 2.77 per nm²", "note": "The clean boundary has 0.398 fΩ m² in r²SCAN. From its start at the searched site the grains slid by 0.5 Å, and neighbours' distances changed by up to 0.5 Å. So the boundary has changed its form, and the added resistance includes that. In r²SCAN and PBEsol and LAK this cell or the clean one lacks the second, refined self-consistent run, so their difference is less sure.", "r²SCAN": 0.055, "PBEsol": 0.041, "LAK": 0.065}, {"member": "Si at the Σ5 (001) twist boundary of W (bcc), 1.99 per nm²", "note": "The clean boundary has 2.02 fΩ m² in r²SCAN. In r²SCAN and PBEsol and LAK and PBEsol+SOC this cell or the clean one lacks the second, refined self-consistent run, so their difference is less sure. In the transmission's longer slab r²SCAN leaves a force of 0.11 eV/Å on a relaxed atom.", "r²SCAN": -0.36, "PBEsol": -0.36, "LAK": -0.42, "PBEsol+SOC": -0.32}, {"member": "Si at the Σ5 (210)[001] symmetric tilt boundary of Al (fcc), 2.8 per nm²", "note": "The clean boundary has 0.437 fΩ m² in r²SCAN. In r²SCAN and PBEsol and LAK this cell or the clean one lacks the second, refined self-consistent run, so their difference is less sure.", "r²SCAN": -0.004, "PBEsol": -0.008, "LAK": -0.003}, {"member": "Si at the Σ5 (210)[001] symmetric tilt boundary of Ir (fcc), 3.03 per nm²", "note": "The clean boundary has 0.456 fΩ m² in r²SCAN. In r²SCAN and PBEsol and LAK and PBEsol+SOC this cell or the clean one lacks the second, refined self-consistent run, so their difference is less sure.", "r²SCAN": 0.287, "PBEsol": 0.275, "LAK": 0.301, "PBEsol+SOC": 0.252}, {"member": "Si at the Σ5 (210)[001] symmetric tilt boundary of Mo (bcc), 1.13 per nm²", "note": "The clean boundary has 0.946 fΩ m² in r²SCAN. In r²SCAN and PBEsol and LAK this cell or the clean one lacks the second, refined self-consistent run, so their difference is less sure.", "r²SCAN": 0.006, "PBEsol": -0.006, "LAK": 0.024}, {"member": "Si at the Σ5 (210)[001] symmetric tilt boundary of Rh (fcc), 3.1 per nm²", "note": "The clean boundary has 0.309 fΩ m² in r²SCAN. From its start at the searched site the grains slid by 0.8 Å, and neighbours' distances changed by up to 0.8 Å. So the boundary has changed its form, and the added resistance includes that. In r²SCAN and PBEsol and LAK this cell or the clean one lacks the second, refined self-consistent run, so their difference is less sure. In the transmission's longer slab r²SCAN leaves a force of 0.12 eV/Å on a relaxed atom.", "r²SCAN": 0.228, "PBEsol": 0.228, "LAK": 0.226}, {"member": "Si at the Σ5 (210)[001] symmetric tilt boundary of W (bcc), 1.11 per nm²", "note": "The clean boundary has 1.41 fΩ m² in r²SCAN. The methods differ by more than twofold on what the guest adds, so its size is unsettled. In r²SCAN and PBEsol and LAK and PBEsol+SOC this cell or the clean one lacks the second, refined self-consistent run, so their difference is less sure. In the transmission's longer slab r²SCAN leaves a force of 0.14 eV/Å on a relaxed atom.", "r²SCAN": 0.06, "PBEsol": 0.02, "LAK": 0.14, "PBEsol+SOC": 0.02}, {"member": "Si at the Σ5 (310)[001] symmetric tilt boundary of Al (fcc), 3.96 per nm²", "note": "The clean boundary has 0.345 fΩ m² in r²SCAN. In r²SCAN and PBEsol and LAK this cell or the clean one lacks the second, refined self-consistent run, so their difference is less sure.", "r²SCAN": 0.024, "PBEsol": 0.012, "LAK": 0.029}, {"member": "Si at the Σ5 (310)[001] symmetric tilt boundary of Ir (fcc), 1.07 per nm²", "note": "The clean boundary has 0.789 fΩ m² in r²SCAN. In r²SCAN and PBEsol and LAK and PBEsol+SOC this cell or the clean one lacks the second, refined self-consistent run, so their difference is less sure. In the transmission's longer slab r²SCAN leaves a force of 0.12 eV/Å on a relaxed atom.", "r²SCAN": -0.023, "PBEsol": -0.03, "LAK": -0.017, "PBEsol+SOC": -0.049}, {"member": "Si at the Σ5 (310)[001] symmetric tilt boundary of Mo (bcc), 3.19 per nm²", "note": "The clean boundary has 0.666 fΩ m² in r²SCAN. From its start at the searched site the grains slid by 0.5 Å, and neighbours' distances changed by up to 0.3 Å. So the boundary has changed its form, and the added resistance includes that.", "r²SCAN": 0.327, "PBEsol": 0.303, "LAK": 0.358}, {"member": "Si at the Σ5 (310)[001] symmetric tilt boundary of Rh (fcc), 4.38 per nm²", "note": "The clean boundary has 0.525 fΩ m² in r²SCAN. In r²SCAN and PBEsol and LAK this cell or the clean one lacks the second, refined self-consistent run, so their difference is less sure. In the transmission's longer slab r²SCAN leaves a force of 0.12 eV/Å on a relaxed atom.", "r²SCAN": 0.101, "PBEsol": 0.091, "LAK": 0.11}, {"member": "Si at the Σ5 (310)[001] symmetric tilt boundary of W (bcc), 3.15 per nm²", "note": "The clean boundary has 1.13 fΩ m² in r²SCAN. From its start at the searched site the grains slid by 0.6 Å, and neighbours' distances changed by up to 0.3 Å. So the boundary has changed its form, and the added resistance includes that. The methods differ by more than twofold on what the guest adds, so its size is unsettled. In r²SCAN and PBEsol and LAK and PBEsol+SOC this cell or the clean one lacks the second, refined self-consistent run, so their difference is less sure.", "r²SCAN": -0.1, "PBEsol": -0.07, "LAK": -0.13, "PBEsol+SOC": -0.05}, {"member": "Si at the Σ7 (0001) twist boundary of Ru (hcp), 2.26 per nm²", "note": "The clean boundary has 0.627 fΩ m² in r²SCAN. From its start at the searched site the grains slid by 0.1 Å, and neighbours' distances changed by up to 1.2 Å. So the boundary has changed its form, and the added resistance includes that. In r²SCAN and PBEsol and LAK this cell or the clean one lacks the second, refined self-consistent run, so their difference is less sure.", "r²SCAN": 0.03, "PBEsol": 0.031, "LAK": 0.029}, {"member": "Si at the Σ7 (21-30)[0001] symmetric tilt boundary of Ru (hcp), 3.28 per nm²", "note": "The clean boundary has 0.576 fΩ m² in r²SCAN. From its start at the searched site the grains slid by 0.4 Å, and neighbours' distances changed by up to 0.3 Å. So the boundary has changed its form, and the added resistance includes that. In r²SCAN and PBEsol and LAK this cell or the clean one lacks the second, refined self-consistent run, so their difference is less sure.", "r²SCAN": 0.222, "PBEsol": 0.211, "LAK": 0.239}, {"member": "Si at the Σ7 (321)[-111] symmetric tilt boundary of Ir (fcc), 3.62 per nm²", "note": "The clean boundary has 0.755 fΩ m² in r²SCAN. From its start at the searched site the grains slid by 0.8 Å, and neighbours' distances changed by up to 0.7 Å. So the boundary has changed its form, and the added resistance includes that. The methods differ by more than twofold on what the guest adds, so its size is unsettled. In r²SCAN and PBEsol and LAK and PBEsol+SOC this cell or the clean one lacks the second, refined self-consistent run, so their difference is less sure.", "r²SCAN": -0.07, "PBEsol": -0.06, "LAK": -0.093, "PBEsol+SOC": -0.025}, {"member": "Si at the Σ7 (321)[-111] symmetric tilt boundary of Mo (bcc), 2.69 per nm²", "note": "The clean boundary has 0.767 fΩ m² in r²SCAN. From its start at the searched site the grains slid by 0.4 Å, and neighbours' distances changed by up to 0.7 Å. So the boundary has changed its form, and the added resistance includes that. In r²SCAN and PBEsol and LAK this cell or the clean one lacks the second, refined self-consistent run, so their difference is less sure. In the transmission's longer slab r²SCAN leaves a force of 0.12 eV/Å on a relaxed atom.", "r²SCAN": 0.33, "PBEsol": 0.29, "LAK": 0.378}, {"member": "Si at the Σ7 (321)[-111] symmetric tilt boundary of Rh (fcc), 3.7 per nm²", "note": "The clean boundary has 0.503 fΩ m² in r²SCAN. From its start at the searched site the grains slid by 1.1 Å, and neighbours' distances changed by up to 0.9 Å. So the boundary has changed its form, and the added resistance includes that. In r²SCAN and PBEsol and LAK this cell or the clean one lacks the second, refined self-consistent run, so their difference is less sure.", "r²SCAN": -0.051, "PBEsol": -0.047, "LAK": -0.049}, {"member": "Si at the Σ7 (321)[-111] symmetric tilt boundary of W (bcc), 2.66 per nm²", "note": "The clean boundary has 1.17 fΩ m² in r²SCAN. In r²SCAN and PBEsol and LAK and PBEsol+SOC this cell or the clean one lacks the second, refined self-consistent run, so their difference is less sure.", "r²SCAN": 0.5, "PBEsol": 0.43, "LAK": 0.55, "PBEsol+SOC": 0.44}, {"member": "Si at the Σ9 (114)[1-10] symmetric tilt boundary of Ir (fcc), 3.19 per nm²", "note": "The clean boundary has 0.55 fΩ m² in r²SCAN. Few or none of the search's random starts led straight to this form, so a lower one may well exist. In r²SCAN and PBEsol and LAK and PBEsol+SOC this cell or the clean one lacks the second, refined self-consistent run, so their difference is less sure.", "r²SCAN": 0.079, "PBEsol": 0.071, "LAK": 0.09, "PBEsol+SOC": 0.075}, {"member": "Si at the Σ9 (114)[1-10] symmetric tilt boundary of Mo (bcc), 2.37 per nm²", "note": "The clean boundary has 0.891 fΩ m² in r²SCAN. In LAK: the program didn't reach its target for the k-points.", "r²SCAN": -0.032, "PBEsol": -0.012, "LAK": -0.053}, {"member": "Si at the Σ9 (114)[1-10] symmetric tilt boundary of Rh (fcc), 3.26 per nm²", "note": "The clean boundary has 0.41 fΩ m² in r²SCAN. In r²SCAN and PBEsol and LAK this cell or the clean one lacks the second, refined self-consistent run, so their difference is less sure.", "r²SCAN": 0.051, "PBEsol": 0.049, "LAK": 0.052}, {"member": "Si at the Σ9 (114)[1-10] symmetric tilt boundary of W (bcc), 2.35 per nm²", "note": "The clean boundary has 1.32 fΩ m² in r²SCAN. In r²SCAN and PBEsol and LAK and PBEsol+SOC this cell or the clean one lacks the second, refined self-consistent run, so their difference is less sure. In the transmission's longer slab r²SCAN leaves a force of 0.11 eV/Å on a relaxed atom. An atom moved by 0.4 Å in the last relaxation, so this form differs from the bicrystal's.", "r²SCAN": 0.1, "PBEsol": 0.1, "LAK": 0.08, "PBEsol+SOC": 0.09}, {"member": "Si at the Σ9 (221)[1-10] symmetric tilt boundary of Ir (fcc), 2.25 per nm²", "note": "The clean boundary has 0.634 fΩ m² in r²SCAN. In r²SCAN and PBEsol and LAK and PBEsol+SOC this cell or the clean one lacks the second, refined self-consistent run, so their difference is less sure.", "r²SCAN": 0.082, "PBEsol": 0.078, "LAK": 0.084, "PBEsol+SOC": 0.062}, {"member": "Si at the Σ9 (221)[1-10] symmetric tilt boundary of Mo (bcc), 3.36 per nm²", "note": "The clean boundary has 0.894 fΩ m² in r²SCAN. In r²SCAN and PBEsol and LAK this cell or the clean one lacks the second, refined self-consistent run, so their difference is less sure. In the transmission's longer slab r²SCAN leaves a force of 0.12 eV/Å on a relaxed atom.", "r²SCAN": 0.234, "PBEsol": 0.186, "LAK": 0.313}, {"member": "Si at the Σ9 (221)[1-10] symmetric tilt boundary of Rh (fcc), 2.31 per nm²", "note": "The clean boundary has 0.404 fΩ m² in r²SCAN. In r²SCAN and PBEsol and LAK this cell or the clean one lacks the second, refined self-consistent run, so their difference is less sure. In the transmission's longer slab r²SCAN leaves a force of 0.10 eV/Å on a relaxed atom.", "r²SCAN": 0.072, "PBEsol": 0.072, "LAK": 0.072}, {"member": "Si at the Σ9 (221)[1-10] symmetric tilt boundary of W (bcc), 1.11 per nm²", "note": "The clean boundary has 1.84 fΩ m² in r²SCAN. In r²SCAN and PBEsol and LAK and PBEsol+SOC this cell or the clean one lacks the second, refined self-consistent run, so their difference is less sure. In the transmission's longer slab r²SCAN leaves a force of 0.15 eV/Å on a relaxed atom.", "r²SCAN": 0.14, "PBEsol": 0.1, "LAK": 0.15, "PBEsol+SOC": 0.14}, {"member": "Si in place of Al at the (101)[010] symmetric tilt boundary of CuAl2 (θ phase), 4.34 per nm²", "note": "The clean boundary has 0.669 fΩ m² in r²SCAN. In r²SCAN and PBEsol and LAK this cell or the clean one lacks the second, refined self-consistent run, so their difference is less sure.", "r²SCAN": 0.125, "PBEsol": 0.107, "LAK": 0.135}, {"member": "Si in place of Al at the (112)[1-10] symmetric tilt boundary of CuAl2 (θ phase), 1.21 per nm²", "note": "The clean boundary has 0.588 fΩ m² in r²SCAN. Its disturbed atoms lie in separate layers, or spread over more than 9 Å, so it may include a fault beside the named boundary, and its values are those of the whole. Few or none of the search's random starts led straight to this form, so a lower one may well exist. In r²SCAN and PBEsol and LAK this cell or the clean one lacks the second, refined self-consistent run, so their difference is less sure.", "r²SCAN": 0.053, "PBEsol": 0.048, "LAK": 0.054}, {"member": "Si in place of Al at the (211) twin boundary of CuAl2 (θ phase), 2.71 per nm²", "note": "The clean boundary has 0.914 fΩ m² in r²SCAN. Its disturbed atoms lie in separate layers, or spread over more than 9 Å, so it may include a fault beside the named boundary, and its values are those of the whole. In r²SCAN and PBEsol and LAK this cell or the clean one lacks the second, refined self-consistent run, so their difference is less sure.", "r²SCAN": 0.049, "PBEsol": 0.048, "LAK": 0.049}, {"member": "Si in place of Al at the Σ11 (113)[1-10] symmetric tilt boundary of Al3Sc (L12), 1.81 per nm²", "note": "The clean boundary has 1.74 fΩ m² in r²SCAN. In r²SCAN and PBEsol and LAK this cell or the clean one lacks the second, refined self-consistent run, so their difference is less sure.", "r²SCAN": -0.01, "PBEsol": -0.01, "LAK": -0.01}, {"member": "Si in place of Al at the Σ3 (111)[1-10] symmetric tilt boundary of NiAl (CsCl type), 3.52 per nm²", "note": "The clean boundary has 0.7 fΩ m² in r²SCAN. In r²SCAN and PBEsol and LAK this cell or the clean one lacks the second, refined self-consistent run, so their difference is less sure.", "r²SCAN": 0.086, "PBEsol": 0.084, "LAK": 0.083}, {"member": "Si in place of Al at the Σ3 (111)[1-10] symmetric tilt boundary of RuAl (CsCl type), 3.24 per nm²", "note": "The clean boundary has 1.5 fΩ m² in r²SCAN. In r²SCAN the guest hardly binds to this boundary, if at all, so it wouldn't gather there. Its site lies 2.1 Å from the plane. In r²SCAN and PBEsol and LAK this cell or the clean one lacks the second, refined self-consistent run, so their difference is less sure.", "r²SCAN": -0.1, "PBEsol": -0.08, "LAK": -0.12}, {"member": "Si in place of Al at the Σ3 (112)[1-10] symmetric tilt boundary of Al3Sc (L12), 1.22 per nm²", "note": "The clean boundary has 1.78 fΩ m² in r²SCAN. In r²SCAN and PBEsol and LAK this cell or the clean one lacks the second, refined self-consistent run, so their difference is less sure. In the transmission's longer slab r²SCAN leaves a force of 0.10 eV/Å on a relaxed atom.", "r²SCAN": -0.03, "PBEsol": -0.03, "LAK": -0.03}, {"member": "Si in place of Al at the Σ3 (112)[1-10] symmetric tilt boundary of NiAl (CsCl type), 2.49 per nm²", "note": "The clean boundary has 0.291 fΩ m² in r²SCAN. In r²SCAN and PBEsol and LAK this cell or the clean one lacks the second, refined self-consistent run, so their difference is less sure.", "r²SCAN": 0.041, "PBEsol": 0.04, "LAK": 0.04}, {"member": "Si in place of Al at the Σ3 (112)[1-10] symmetric tilt boundary of RuAl (CsCl type), 2.29 per nm²", "note": "The clean boundary has 0.655 fΩ m² in r²SCAN. In r²SCAN the guest hardly binds to this boundary, if at all, so it wouldn't gather there. Its site lies 2.5 Å from the plane, inside a grain. In r²SCAN and PBEsol and LAK this cell or the clean one lacks the second, refined self-consistent run, so their difference is less sure.", "r²SCAN": 0.017, "PBEsol": 0.021, "LAK": 0.015}, {"member": "Si in place of Al at the Σ5 (210)[001] symmetric tilt boundary of Al3Sc (L12), 2.68 per nm²", "note": "The clean boundary has 1.54 fΩ m² in r²SCAN. In r²SCAN and PBEsol and LAK this cell or the clean one lacks the second, refined self-consistent run, so their difference is less sure.", "r²SCAN": 0.24, "PBEsol": 0.21, "LAK": 0.23}, {"member": "Si in place of Al at the Σ5 (210)[001] symmetric tilt boundary of NiAl (CsCl type), 2.73 per nm²", "note": "The clean boundary has 0.817 fΩ m² in r²SCAN. In r²SCAN and PBEsol and LAK this cell or the clean one lacks the second, refined self-consistent run, so their difference is less sure.", "r²SCAN": 0.06, "PBEsol": 0.055, "LAK": 0.061}, {"member": "Si in place of Al at the Σ5 (210)[001] symmetric tilt boundary of RuAl (CsCl type), 2.51 per nm²", "note": "The clean boundary has 1.81 fΩ m² in r²SCAN. In r²SCAN and PBEsol and LAK this cell or the clean one lacks the second, refined self-consistent run, so their difference is less sure. In the transmission's longer slab r²SCAN leaves a force of 0.16 eV/Å on a relaxed atom.", "r²SCAN": 0.26, "PBEsol": 0.24, "LAK": 0.29}, {"member": "Si in place of Al at the Σ5 (310)[001] symmetric tilt boundary of Al3Sc (L12), 1.89 per nm²", "note": "The clean boundary has 1.79 fΩ m² in r²SCAN. In r²SCAN and PBEsol and LAK this cell or the clean one lacks the second, refined self-consistent run, so their difference is less sure.", "r²SCAN": -0.02, "PBEsol": -0.04, "LAK": -0.02}, {"member": "Si in place of Al at the Σ5 (310)[001] symmetric tilt boundary of CuAl2 (θ phase), 2.2 per nm²", "note": "The clean boundary has 0.502 fΩ m² in r²SCAN. Its disturbed atoms lie in separate layers, or spread over more than 9 Å, so it may include a fault beside the named boundary, and its values are those of the whole. In r²SCAN and PBEsol and LAK this cell or the clean one lacks the second, refined self-consistent run, so their difference is less sure.", "r²SCAN": 0.063, "PBEsol": 0.064, "LAK": 0.064}, {"member": "Si in place of Al at the Σ5 (310)[001] symmetric tilt boundary of NiAl (CsCl type), 3.86 per nm²", "note": "The clean boundary has 0.575 fΩ m² in r²SCAN. In r²SCAN and PBEsol and LAK this cell or the clean one lacks the second, refined self-consistent run, so their difference is less sure.", "r²SCAN": 0.217, "PBEsol": 0.203, "LAK": 0.229}, {"member": "Si in place of Al at the Σ5 (310)[001] symmetric tilt boundary of RuAl (CsCl type), 3.55 per nm²", "note": "The clean boundary has 2.39 fΩ m² in r²SCAN. In r²SCAN and PBEsol and LAK this cell or the clean one lacks the second, refined self-consistent run, so their difference is less sure. In the transmission's longer slab r²SCAN leaves a force of 0.11 eV/Å on a relaxed atom.", "r²SCAN": 0.21, "PBEsol": 0.2, "LAK": 0.2}, {"member": "Si in place of Al at the Σ7 (321)[-111] symmetric tilt boundary of NiAl (CsCl type), 3.26 per nm²", "note": "The clean boundary has 0.739 fΩ m² in r²SCAN. In r²SCAN and PBEsol and LAK this cell or the clean one lacks the second, refined self-consistent run, so their difference is less sure.", "r²SCAN": 0.073, "PBEsol": 0.072, "LAK": 0.072}, {"member": "Si in place of Al at the Σ7 (321)[-111] symmetric tilt boundary of RuAl (CsCl type), 3.0 per nm²", "note": "The clean boundary has 1.12 fΩ m² in r²SCAN. In r²SCAN and PBEsol and LAK this cell or the clean one lacks the second, refined self-consistent run, so their difference is less sure.", "r²SCAN": -0.06, "PBEsol": -0.06, "LAK": -0.07}, {"member": "Si in place of Al at the Σ9 (221)[1-10] symmetric tilt boundary of NiAl (CsCl type), 4.06 per nm²", "note": "The clean boundary has 1.11 fΩ m² in r²SCAN. Few or none of the search's random starts led straight to this form, so a lower one may well exist. In r²SCAN and PBEsol and LAK this cell or the clean one lacks the second, refined self-consistent run, so their difference is less sure.", "r²SCAN": -0.09, "PBEsol": -0.08, "LAK": -0.11}, {"member": "Si in place of Al at the Σ9 (221)[1-10] symmetric tilt boundary of RuAl (CsCl type), 3.75 per nm²", "note": "The clean boundary has 0.85 fΩ m² in r²SCAN. In r²SCAN and PBEsol and LAK this cell or the clean one lacks the second, refined self-consistent run, so their difference is less sure.", "r²SCAN": 0.01, "PBEsol": 0.012, "LAK": 0.008}, {"member": "Si in place of Co at the Σ11 (113)[1-10] symmetric tilt boundary of CoSi2 (fluorite), 2.13 per nm²", "note": "The clean boundary has 1.99 fΩ m² in r²SCAN. In r²SCAN the guest hardly binds to this boundary, if at all, so it wouldn't gather there. Its site lies 0.1 Å from the plane. In r²SCAN and PBEsol and LAK this cell or the clean one lacks the second, refined self-consistent run, so their difference is less sure.", "r²SCAN": 0.06, "PBEsol": 0.08, "LAK": 0.05}, {"member": "Si in place of Co at the Σ3 (112)[1-10] symmetric tilt boundary of CoSi2 (fluorite), 2.89 per nm²", "note": "The clean boundary has 1.71 fΩ m² in r²SCAN. From its start at the searched site the grains slid by 0.5 Å, and neighbours' distances changed by up to 0.5 Å. So the boundary has changed its form, and the added resistance includes that. In r²SCAN and PBEsol and LAK this cell or the clean one lacks the second, refined self-consistent run, so their difference is less sure.", "r²SCAN": 0.12, "PBEsol": 0.12, "LAK": 0.12}, {"member": "Si in place of Co at the Σ5 (310)[001] symmetric tilt boundary of CoSi2 (fluorite), 1.12 per nm²", "note": "The clean boundary has 2.35 fΩ m² in r²SCAN. Few or none of the search's random starts led straight to this form, so a lower one may well exist. In r²SCAN and PBEsol and LAK this cell or the clean one lacks the second, refined self-consistent run, so their difference is less sure.", "r²SCAN": 0.34, "PBEsol": 0.31, "LAK": 0.36}, {"member": "Si in place of Co at the Σ9 (221)[1-10] symmetric tilt boundary of CoSi2 (fluorite), 2.36 per nm²", "note": "The clean boundary has 1.98 fΩ m² in r²SCAN. In r²SCAN and PBEsol and LAK this cell or the clean one lacks the second, refined self-consistent run, so their difference is less sure.", "r²SCAN": 0.31, "PBEsol": 0.31, "LAK": 0.31}, {"member": "Si in place of Cu at the (101)[010] symmetric tilt boundary of CuAl2 (θ phase), 4.34 per nm²", "note": "The clean boundary has 0.669 fΩ m² in r²SCAN. In r²SCAN the guest hardly binds to this boundary, if at all, so it wouldn't gather there. Its site lies 0.0 Å from the plane. In r²SCAN and PBEsol and LAK this cell or the clean one lacks the second, refined self-consistent run, so their difference is less sure.", "r²SCAN": 0.203, "PBEsol": 0.181, "LAK": 0.232}, {"member": "Si in place of Cu at the (112)[1-10] symmetric tilt boundary of CuAl2 (θ phase), 1.21 per nm²", "note": "The clean boundary has 0.588 fΩ m² in r²SCAN. Its disturbed atoms lie in separate layers, or spread over more than 9 Å, so it may include a fault beside the named boundary, and its values are those of the whole. Few or none of the search's random starts led straight to this form, so a lower one may well exist. In r²SCAN the guest hardly binds to this boundary, if at all, so it wouldn't gather there. Its site lies 0.0 Å from the plane. In r²SCAN and PBEsol and LAK this cell or the clean one lacks the second, refined self-consistent run, so their difference is less sure.", "r²SCAN": 0.067, "PBEsol": 0.061, "LAK": 0.07}, {"member": "Si in place of Cu at the (211) twin boundary of CuAl2 (θ phase), 2.71 per nm²", "note": "The clean boundary has 0.914 fΩ m² in r²SCAN. Its disturbed atoms lie in separate layers, or spread over more than 9 Å, so it may include a fault beside the named boundary, and its values are those of the whole. In r²SCAN and PBEsol and LAK this cell or the clean one lacks the second, refined self-consistent run, so their difference is less sure.", "r²SCAN": 0.096, "PBEsol": 0.1, "LAK": 0.099}, {"member": "Si in place of Cu at the Σ5 (310)[001] symmetric tilt boundary of CuAl2 (θ phase), 2.2 per nm²", "note": "The clean boundary has 0.502 fΩ m² in r²SCAN. Its disturbed atoms lie in separate layers, or spread over more than 9 Å, so it may include a fault beside the named boundary, and its values are those of the whole. In r²SCAN the guest hardly binds to this boundary, if at all, so it wouldn't gather there. Its site lies 2.0 Å from the plane. In r²SCAN and PBEsol and LAK this cell or the clean one lacks the second, refined self-consistent run, so their difference is less sure.", "r²SCAN": 0.127, "PBEsol": 0.123, "LAK": 0.132}, {"member": "Si in place of Mo at the (112)[1-10] symmetric tilt boundary of MoSi2 (C11b), 2.44 per nm²", "note": "The clean boundary has 14.8 fΩ m² in r²SCAN. In r²SCAN and PBEsol and LAK this cell or the clean one lacks the second, refined self-consistent run, so their difference is less sure. That matters more in this crystal. In the transmission's longer slab r²SCAN leaves a force of 0.11 eV/Å on a relaxed atom. In r²SCAN, PBEsol and LAK: a crystal has few channels. ", "r²SCAN": -3.4, "PBEsol": -2.6, "LAK": -4.4}, {"member": "Si in place of Ni at the (011) twin boundary of NiSi (MnP type), 3.01 per nm²", "note": "The clean boundary has 1.84 fΩ m² in r²SCAN. In r²SCAN and PBEsol and LAK this cell or the clean one lacks the second, refined self-consistent run, so their difference is less sure.", "r²SCAN": 0.25, "PBEsol": 0.23, "LAK": 0.25}, {"member": "Si in place of Ni at the (101) twin boundary of NiSi (MnP type), 1.98 per nm²", "note": "The clean boundary has 1.67 fΩ m² in r²SCAN. Few or none of the search's random starts led straight to this form, so a lower one may well exist. In r²SCAN and PBEsol and LAK this cell or the clean one lacks the second, refined self-consistent run, so their difference is less sure.", "r²SCAN": -0.32, "PBEsol": -0.31, "LAK": -0.34}, {"member": "Si in place of Ni at the (110) twin boundary of NiSi (MnP type), 2.94 per nm²", "note": "The clean boundary has 1.17 fΩ m² in r²SCAN. In r²SCAN and PBEsol and LAK this cell or the clean one lacks the second, refined self-consistent run, so their difference is less sure.", "r²SCAN": 0.14, "PBEsol": 0.12, "LAK": 0.13}, {"member": "Si in place of Ni at the (111) twin boundary of NiSi (MnP type), 2.63 per nm²", "note": "The clean boundary has 1.55 fΩ m² in r²SCAN. In r²SCAN and PBEsol and LAK this cell or the clean one lacks the second, refined self-consistent run, so their difference is less sure.", "r²SCAN": 0.13, "PBEsol": 0.16, "LAK": 0.1}, {"member": "Si in place of Ni at the Σ3 (111)[1-10] symmetric tilt boundary of NiAl (CsCl type), 3.52 per nm²", "note": "The clean boundary has 0.7 fΩ m² in r²SCAN. In r²SCAN and PBEsol and LAK this cell or the clean one lacks the second, refined self-consistent run, so their difference is less sure.", "r²SCAN": 0.38, "PBEsol": 0.365, "LAK": 0.388}, {"member": "Si in place of Ni at the Σ3 (112)[1-10] symmetric tilt boundary of NiAl (CsCl type), 2.49 per nm²", "note": "The clean boundary has 0.291 fΩ m² in r²SCAN. From its start at the searched site the grains slid by 0.4 Å, and neighbours' distances changed by up to 0.3 Å. So the boundary has changed its form, and the added resistance includes that. In r²SCAN and PBEsol and LAK this cell or the clean one lacks the second, refined self-consistent run, so their difference is less sure.", "r²SCAN": 0.241, "PBEsol": 0.232, "LAK": 0.243}, {"member": "Si in place of Ni at the Σ5 (210)[001] symmetric tilt boundary of NiAl (CsCl type), 2.73 per nm²", "note": "The clean boundary has 0.817 fΩ m² in r²SCAN. In r²SCAN and PBEsol and LAK this cell or the clean one lacks the second, refined self-consistent run, so their difference is less sure.", "r²SCAN": 0.202, "PBEsol": 0.184, "LAK": 0.216}, {"member": "Si in place of Ni at the Σ5 (310)[001] symmetric tilt boundary of NiAl (CsCl type), 3.86 per nm²", "note": "The clean boundary has 0.575 fΩ m² in r²SCAN. From its start at the searched site the grains slid by 0.4 Å, and neighbours' distances changed by up to 0.4 Å. So the boundary has changed its form, and the added resistance includes that. In r²SCAN and PBEsol and LAK this cell or the clean one lacks the second, refined self-consistent run, so their difference is less sure.", "r²SCAN": 0.621, "PBEsol": 0.576, "LAK": 0.662}, {"member": "Si in place of Ni at the Σ7 (321)[-111] symmetric tilt boundary of NiAl (CsCl type), 3.26 per nm²", "note": "The clean boundary has 0.739 fΩ m² in r²SCAN. From its start at the searched site the grains slid by 0.6 Å, and neighbours' distances changed by up to 0.7 Å. So the boundary has changed its form, and the added resistance includes that. In r²SCAN and PBEsol and LAK this cell or the clean one lacks the second, refined self-consistent run, so their difference is less sure.", "r²SCAN": 0.205, "PBEsol": 0.179, "LAK": 0.208}, {"member": "Si in place of Ni at the Σ9 (221)[1-10] symmetric tilt boundary of NiAl (CsCl type), 4.06 per nm²", "note": "The clean boundary has 1.11 fΩ m² in r²SCAN. Few or none of the search's random starts led straight to this form, so a lower one may well exist. In r²SCAN and PBEsol and LAK this cell or the clean one lacks the second, refined self-consistent run, so their difference is less sure.", "r²SCAN": 0.0, "PBEsol": 0.01, "LAK": -0.03}, {"member": "Si in place of Ru at the Σ3 (111)[1-10] symmetric tilt boundary of RuAl (CsCl type), 3.24 per nm²", "note": "The clean boundary has 1.5 fΩ m² in r²SCAN. In r²SCAN and PBEsol and LAK this cell or the clean one lacks the second, refined self-consistent run, so their difference is less sure.", "r²SCAN": 0.56, "PBEsol": 0.49, "LAK": 0.65}, {"member": "Si in place of Ru at the Σ3 (112)[1-10] symmetric tilt boundary of RuAl (CsCl type), 2.29 per nm²", "note": "The clean boundary has 0.655 fΩ m² in r²SCAN. In r²SCAN and PBEsol and LAK this cell or the clean one lacks the second, refined self-consistent run, so their difference is less sure.", "r²SCAN": 0.55, "PBEsol": 0.549, "LAK": 0.549}, {"member": "Si in place of Ru at the Σ5 (210)[001] symmetric tilt boundary of RuAl (CsCl type), 2.51 per nm²", "note": "The clean boundary has 1.81 fΩ m² in r²SCAN. From its start at the searched site the grains slid by 1.7 Å, and neighbours' distances changed by up to 1.3 Å. So the boundary has changed its form, and the added resistance includes that. In r²SCAN and PBEsol and LAK this cell or the clean one lacks the second, refined self-consistent run, so their difference is less sure. In the transmission's longer slab r²SCAN leaves a force of 0.16 eV/Å on a relaxed atom.", "r²SCAN": 0.69, "PBEsol": 0.66, "LAK": 0.76}, {"member": "Si in place of Ru at the Σ5 (310)[001] symmetric tilt boundary of RuAl (CsCl type), 3.55 per nm²", "note": "The clean boundary has 2.39 fΩ m² in r²SCAN. In r²SCAN and PBEsol and LAK this cell or the clean one lacks the second, refined self-consistent run, so their difference is less sure. In the transmission's longer slab r²SCAN leaves a force of 0.11 eV/Å on a relaxed atom.", "r²SCAN": -0.08, "PBEsol": -0.06, "LAK": -0.07}, {"member": "Si in place of Ru at the Σ7 (321)[-111] symmetric tilt boundary of RuAl (CsCl type), 3.0 per nm²", "note": "The clean boundary has 1.12 fΩ m² in r²SCAN. From its start at the searched site the grains slid by 1.9 Å, and neighbours' distances changed by up to 1.7 Å. So the boundary has changed its form, and the added resistance includes that. In r²SCAN and PBEsol and LAK this cell or the clean one lacks the second, refined self-consistent run, so their difference is less sure.", "r²SCAN": 0.66, "PBEsol": 0.63, "LAK": 0.69}, {"member": "Si in place of Ru at the Σ9 (221)[1-10] symmetric tilt boundary of RuAl (CsCl type), 3.75 per nm²", "note": "The clean boundary has 0.85 fΩ m² in r²SCAN. In r²SCAN and PBEsol and LAK this cell or the clean one lacks the second, refined self-consistent run, so their difference is less sure.", "r²SCAN": 1.12, "PBEsol": 1.06, "LAK": 1.17}, {"member": "Si in place of Sc at the Σ11 (113)[1-10] symmetric tilt boundary of Al3Sc (L12), 1.81 per nm²", "note": "The clean boundary has 1.74 fΩ m² in r²SCAN. From its start at the searched site the grains slid by 0.2 Å, and neighbours' distances changed by up to 1.3 Å. So the boundary has changed its form, and the added resistance includes that. In r²SCAN and PBEsol and LAK this cell or the clean one lacks the second, refined self-consistent run, so their difference is less sure.", "r²SCAN": -0.24, "PBEsol": -0.24, "LAK": -0.25}, {"member": "Si in place of Sc at the Σ3 (112)[1-10] symmetric tilt boundary of Al3Sc (L12), 1.22 per nm²", "note": "The clean boundary has 1.78 fΩ m² in r²SCAN. In r²SCAN and PBEsol and LAK this cell or the clean one lacks the second, refined self-consistent run, so their difference is less sure. In the transmission's longer slab r²SCAN leaves a force of 0.11 eV/Å on a relaxed atom.", "r²SCAN": -0.02, "PBEsol": 0.0, "LAK": -0.01}, {"member": "Si in place of Sc at the Σ5 (210)[001] symmetric tilt boundary of Al3Sc (L12), 2.68 per nm²", "note": "The clean boundary has 1.54 fΩ m² in r²SCAN. In r²SCAN and PBEsol and LAK this cell or the clean one lacks the second, refined self-consistent run, so their difference is less sure.", "r²SCAN": 0.42, "PBEsol": 0.43, "LAK": 0.42}, {"member": "Si in place of Sc at the Σ5 (310)[001] symmetric tilt boundary of Al3Sc (L12), 1.89 per nm²", "note": "The clean boundary has 1.79 fΩ m² in r²SCAN. From its start at the searched site the grains slid by 0.2 Å, and neighbours' distances changed by up to 1.2 Å. So the boundary has changed its form, and the added resistance includes that. In r²SCAN and PBEsol and LAK this cell or the clean one lacks the second, refined self-consistent run, so their difference is less sure.", "r²SCAN": 0.07, "PBEsol": 0.05, "LAK": 0.09}, {"member": "Si in place of Ti at the (011) twin boundary of TiSi2 (C54), 3.53 per nm²", "note": "The clean boundary has 0.827 fΩ m² in r²SCAN. In r²SCAN and PBEsol and LAK this cell or the clean one lacks the second, refined self-consistent run, so their difference is less sure.", "r²SCAN": 0.822, "PBEsol": 0.831, "LAK": 0.805}, {"member": "Si in place of Ti at the (101) twin boundary of TiSi2 (C54), 2.49 per nm²", "note": "The clean boundary has 0.982 fΩ m² in r²SCAN. In r²SCAN and PBEsol and LAK this cell or the clean one lacks the second, refined self-consistent run, so their difference is less sure.", "r²SCAN": 0.348, "PBEsol": 0.354, "LAK": 0.359}, {"member": "Si in place of Ti at the (113) twin boundary of TiSi2 (C54), 2.79 per nm²", "note": "The clean boundary has 1.67 fΩ m² in r²SCAN. In r²SCAN and PBEsol and LAK this cell or the clean one lacks the second, refined self-consistent run, so their difference is less sure.", "r²SCAN": 0.61, "PBEsol": 0.63, "LAK": 0.61}, {"member": "Si in place of Ti at the (131) twin boundary of TiSi2 (C54), 2.74 per nm²", "note": "The clean boundary has 1.94 fΩ m² in r²SCAN. In r²SCAN and PBEsol and LAK this cell or the clean one lacks the second, refined self-consistent run, so their difference is less sure.", "r²SCAN": -0.13, "PBEsol": -0.11, "LAK": -0.13}], "agreement": {"margin": 0.004, "all methods": {"on_each_member's_sign": {"agree": 131, "disagree": 5, "too_close_to_tell": 2}, "on_each_pair's_order": {"agree": 8746, "disagree": 445, "too_close_to_tell": 262}}, "PBEsol against r²SCAN": {"on_each_member's_sign": {"agree": 133, "disagree": 1, "too_close_to_tell": 4}, "on_each_pair's_order": {"agree": 9083, "disagree": 128, "too_close_to_tell": 242}, "mean_difference": -0.00228, "mean_absolute_difference_as_percent_of_the_mean_size": 10.4, "mean_absolute_difference_in_changes_between_members_as_percent_of_their_mean_size": 12.8}, "LAK against r²SCAN": {"on_each_member's_sign": {"agree": 134, "disagree": 2, "too_close_to_tell": 2}, "on_each_pair's_order": {"agree": 8983, "disagree": 239, "too_close_to_tell": 231}, "mean_difference": -0.00433, "mean_absolute_difference_as_percent_of_the_mean_size": 14.3, "mean_absolute_difference_in_changes_between_members_as_percent_of_their_mean_size": 19.1}, "PBEsol+SOC against r²SCAN": {"on_each_member's_sign": {"agree": 23, "disagree": 1}, "on_each_pair's_order": {"agree": 251, "disagree": 21, "too_close_to_tell": 4}, "mean_difference": -0.0108, "mean_absolute_difference_as_percent_of_the_mean_size": 22.2, "mean_absolute_difference_in_changes_between_members_as_percent_of_their_mean_size": 24.5}}}, {"quantity": "the added resistance, in % of the clean boundary's", "methods_and_checks": [{"for": ["Si at the Σ11 (113)[1-10] symmetric tilt boundary of Cu (fcc), 3.14 per nm²", "Si at the Σ11 (332)[1-10] symmetric tilt boundary of Cu (fcc), 3.34 per nm²", "Si at the Σ13 (320)[001] symmetric tilt boundary of Cu (fcc), 4.34 per nm²", "Si at the Σ13 (431)[-111] symmetric tilt boundary of Cu (fcc), 3.07 per nm²", "Si at the Σ13 (510)[001] symmetric tilt boundary of Cu (fcc), 3.07 per nm²", "Si at the Σ17 (410)[001] symmetric tilt boundary of Cu (fcc), 3.79 per nm²", "Si at the Σ19 (331)[1-10] symmetric tilt boundary of Cu (fcc), 3.59 per nm²", "Si at the Σ27 (115)[1-10] symmetric tilt boundary of Cu (fcc), 3.01 per nm²", "Si at the Σ3 (111)[1-10] symmetric tilt boundary of Cu (fcc), 3.01 per nm²", "Si at the Σ3 (112)[1-10] symmetric tilt boundary of Cu (fcc), 3.19 per nm²", "Si at the Σ5 (001) twist boundary of Cu (fcc), 3.13 per nm²", "Si at the Σ5 (210)[001] symmetric tilt boundary of Cu (fcc), 3.5 per nm²", "Si at the Σ5 (310)[001] symmetric tilt boundary of Cu (fcc), 2.47 per nm²", "Si at the Σ7 (111) twist boundary of Cu (fcc), 2.58 per nm²", "Si at the Σ7 (321)[-111] symmetric tilt boundary of Cu (fcc), 4.18 per nm²", "Si at the Σ9 (114)[1-10] symmetric tilt boundary of Cu (fcc), 3.69 per nm²", "Si at the Σ9 (221)[1-10] symmetric tilt boundary of Cu (fcc), 2.61 per nm²", "Si at the (10-11)[1-210] symmetric tilt boundary of Ru (hcp), 2.53 per nm²", "Si at the (10-12)[1-210] symmetric tilt boundary of Ru (hcp), 2.92 per nm²", "Si at the (10-13)[1-210] symmetric tilt boundary of Ru (hcp), 2.25 per nm²", "Si at the (11-21)[1-100] symmetric tilt boundary of Ru (hcp), 2.39 per nm²", "Si at the (11-22)[1-100] symmetric tilt boundary of Ru (hcp), 4.23 per nm²", "Si at the (11-23)[1-100] symmetric tilt boundary of Ru (hcp), 3.63 per nm²", "Si at the (11-24)[1-100] symmetric tilt boundary of Ru (hcp), 3.1 per nm²", "Si at the (20-21)[1-210] symmetric tilt boundary of Ru (hcp), 4.18 per nm²", "Si at the (21-31) twin boundary of Ru (hcp), 3.21 per nm²", "Si at the Σ11 (113)[1-10] symmetric tilt boundary of Al (fcc), 2.52 per nm²", "Si at the Σ11 (113)[1-10] symmetric tilt boundary of Mo (bcc), 3.04 per nm²", "Si at the Σ11 (113)[1-10] symmetric tilt boundary of Rh (fcc), 2.78 per nm²", "Si at the Σ11 (332)[1-10] symmetric tilt boundary of Al (fcc), 2.67 per nm²", "Si at the Σ11 (332)[1-10] symmetric tilt boundary of Mo (bcc), 4.3 per nm²", "Si at the Σ13 (431)[-111] symmetric tilt boundary of Mo (bcc), 3.95 per nm²", "Si at the Σ13 (510)[001] symmetric tilt boundary of Al (fcc), 2.46 per nm²", "Si at the Σ13 (510)[001] symmetric tilt boundary of Mo (bcc), 3.95 per nm²", "Si at the Σ17 (530)[001] symmetric tilt boundary of Mo (bcc), 3.46 per nm²", "Si at the Σ19 (116)[1-10] symmetric tilt boundary of Mo (bcc), 3.27 per nm²", "Si at the Σ19 (331)[1-10] symmetric tilt boundary of Al (fcc), 2.88 per nm²", "Si at the Σ3 (110) twist boundary of Mo (bcc), 2.37 per nm²", "Si at the Σ3 (111)[1-10] symmetric tilt boundary of Al (fcc), 2.89 per nm²", "Si at the Σ3 (111)[1-10] symmetric tilt boundary of Mo (bcc), 2.91 per nm²", "Si at the Σ3 (111)[1-10] symmetric tilt boundary of Rh (fcc), 3.2 per nm²", "Si at the Σ3 (112)[1-10] symmetric tilt boundary of Al (fcc), 2.56 per nm²", "Si at the Σ3 (112)[1-10] symmetric tilt boundary of Mo (bcc), 2.74 per nm²", "Si at the Σ3 (112)[1-10] symmetric tilt boundary of Rh (fcc), 2.83 per nm²", "Si at the Σ5 (001) twist boundary of Al (fcc), 2.51 per nm²", "Si at the Σ5 (001) twist boundary of Mo (bcc), 2.01 per nm²", "Si at the Σ5 (001) twist boundary of Rh (fcc), 2.77 per nm²", "Si at the Σ5 (210)[001] symmetric tilt boundary of Al (fcc), 2.8 per nm²", "Si at the Σ5 (210)[001] symmetric tilt boundary of Mo (bcc), 1.13 per nm²", "Si at the Σ5 (210)[001] symmetric tilt boundary of Rh (fcc), 3.1 per nm²", "Si at the Σ5 (310)[001] symmetric tilt boundary of Al (fcc), 3.96 per nm²", "Si at the Σ5 (310)[001] symmetric tilt boundary of Mo (bcc), 3.19 per nm²", "Si at the Σ5 (310)[001] symmetric tilt boundary of Rh (fcc), 4.38 per nm²", "Si at the Σ7 (0001) twist boundary of Ru (hcp), 2.26 per nm²", "Si at the Σ7 (21-30)[0001] symmetric tilt boundary of Ru (hcp), 3.28 per nm²", "Si at the Σ7 (321)[-111] symmetric tilt boundary of Mo (bcc), 2.69 per nm²", "Si at the Σ7 (321)[-111] symmetric tilt boundary of Rh (fcc), 3.7 per nm²", "Si at the Σ9 (114)[1-10] symmetric tilt boundary of Mo (bcc), 2.37 per nm²", "Si at the Σ9 (114)[1-10] symmetric tilt boundary of Rh (fcc), 3.26 per nm²", "Si at the Σ9 (221)[1-10] symmetric tilt boundary of Mo (bcc), 3.36 per nm²", "Si at the Σ9 (221)[1-10] symmetric tilt boundary of Rh (fcc), 2.31 per nm²", "Si in place of Al at the (101)[010] symmetric tilt boundary of CuAl2 (θ phase), 4.34 per nm²", "Si in place of Al at the (112)[1-10] symmetric tilt boundary of CuAl2 (θ phase), 1.21 per nm²", "Si in place of Al at the (211) twin boundary of CuAl2 (θ phase), 2.71 per nm²", "Si in place of Al at the Σ11 (113)[1-10] symmetric tilt boundary of Al3Sc (L12), 1.81 per nm²", "Si in place of Al at the Σ3 (111)[1-10] symmetric tilt boundary of NiAl (CsCl type), 3.52 per nm²", "Si in place of Al at the Σ3 (111)[1-10] symmetric tilt boundary of RuAl (CsCl type), 3.24 per nm²", "Si in place of Al at the Σ3 (112)[1-10] symmetric tilt boundary of Al3Sc (L12), 1.22 per nm²", "Si in place of Al at the Σ3 (112)[1-10] symmetric tilt boundary of NiAl (CsCl type), 2.49 per nm²", "Si in place of Al at the Σ3 (112)[1-10] symmetric tilt boundary of RuAl (CsCl type), 2.29 per nm²", "Si in place of Al at the Σ5 (210)[001] symmetric tilt boundary of Al3Sc (L12), 2.68 per nm²", "Si in place of Al at the Σ5 (210)[001] symmetric tilt boundary of NiAl (CsCl type), 2.73 per nm²", "Si in place of Al at the Σ5 (210)[001] symmetric tilt boundary of RuAl (CsCl type), 2.51 per nm²", "Si in place of Al at the Σ5 (310)[001] symmetric tilt boundary of Al3Sc (L12), 1.89 per nm²", "Si in place of Al at the Σ5 (310)[001] symmetric tilt boundary of CuAl2 (θ phase), 2.2 per nm²", "Si in place of Al at the Σ5 (310)[001] symmetric tilt boundary of NiAl (CsCl type), 3.86 per nm²", "Si in place of Al at the Σ5 (310)[001] symmetric tilt boundary of RuAl (CsCl type), 3.55 per nm²", "Si in place of Al at the Σ7 (321)[-111] symmetric tilt boundary of NiAl (CsCl type), 3.26 per nm²", "Si in place of Al at the Σ7 (321)[-111] symmetric tilt boundary of RuAl (CsCl type), 3.0 per nm²", "Si in place of Al at the Σ9 (221)[1-10] symmetric tilt boundary of NiAl (CsCl type), 4.06 per nm²", "Si in place of Al at the Σ9 (221)[1-10] symmetric tilt boundary of RuAl (CsCl type), 3.75 per nm²", "Si in place of Co at the Σ11 (113)[1-10] symmetric tilt boundary of CoSi2 (fluorite), 2.13 per nm²", "Si in place of Co at the Σ3 (112)[1-10] symmetric tilt boundary of CoSi2 (fluorite), 2.89 per nm²", "Si in place of Co at the Σ5 (310)[001] symmetric tilt boundary of CoSi2 (fluorite), 1.12 per nm²", "Si in place of Co at the Σ9 (221)[1-10] symmetric tilt boundary of CoSi2 (fluorite), 2.36 per nm²", "Si in place of Cu at the (101)[010] symmetric tilt boundary of CuAl2 (θ phase), 4.34 per nm²", "Si in place of Cu at the (112)[1-10] symmetric tilt boundary of CuAl2 (θ phase), 1.21 per nm²", "Si in place of Cu at the (211) twin boundary of CuAl2 (θ phase), 2.71 per nm²", "Si in place of Cu at the Σ5 (310)[001] symmetric tilt boundary of CuAl2 (θ phase), 2.2 per nm²", "Si in place of Mo at the (112)[1-10] symmetric tilt boundary of MoSi2 (C11b), 2.44 per nm²", "Si in place of Ni at the (011) twin boundary of NiSi (MnP type), 3.01 per nm²", "Si in place of Ni at the (101) twin boundary of NiSi (MnP type), 1.98 per nm²", "Si in place of Ni at the (110) twin boundary of NiSi (MnP type), 2.94 per nm²", "Si in place of Ni at the (111) twin boundary of NiSi (MnP type), 2.63 per nm²", "Si in place of Ni at the Σ3 (111)[1-10] symmetric tilt boundary of NiAl (CsCl type), 3.52 per nm²", "Si in place of Ni at the Σ3 (112)[1-10] symmetric tilt boundary of NiAl (CsCl type), 2.49 per nm²", "Si in place of Ni at the Σ5 (210)[001] symmetric tilt boundary of NiAl (CsCl type), 2.73 per nm²", "Si in place of Ni at the Σ5 (310)[001] symmetric tilt boundary of NiAl (CsCl type), 3.86 per nm²", "Si in place of Ni at the Σ7 (321)[-111] symmetric tilt boundary of NiAl (CsCl type), 3.26 per nm²", "Si in place of Ni at the Σ9 (221)[1-10] symmetric tilt boundary of NiAl (CsCl type), 4.06 per nm²", "Si in place of Ru at the Σ3 (111)[1-10] symmetric tilt boundary of RuAl (CsCl type), 3.24 per nm²", "Si in place of Ru at the Σ3 (112)[1-10] symmetric tilt boundary of RuAl (CsCl type), 2.29 per nm²", "Si in place of Ru at the Σ5 (210)[001] symmetric tilt boundary of RuAl (CsCl type), 2.51 per nm²", "Si in place of Ru at the Σ5 (310)[001] symmetric tilt boundary of RuAl (CsCl type), 3.55 per nm²", "Si in place of Ru at the Σ7 (321)[-111] symmetric tilt boundary of RuAl (CsCl type), 3.0 per nm²", "Si in place of Ru at the Σ9 (221)[1-10] symmetric tilt boundary of RuAl (CsCl type), 3.75 per nm²", "Si in place of Sc at the Σ11 (113)[1-10] symmetric tilt boundary of Al3Sc (L12), 1.81 per nm²", "Si in place of Sc at the Σ3 (112)[1-10] symmetric tilt boundary of Al3Sc (L12), 1.22 per nm²", "Si in place of Sc at the Σ5 (210)[001] symmetric tilt boundary of Al3Sc (L12), 2.68 per nm²", "Si in place of Sc at the Σ5 (310)[001] symmetric tilt boundary of Al3Sc (L12), 1.89 per nm²", "Si in place of Ti at the (011) twin boundary of TiSi2 (C54), 3.53 per nm²", "Si in place of Ti at the (101) twin boundary of TiSi2 (C54), 2.49 per nm²", "Si in place of Ti at the (113) twin boundary of TiSi2 (C54), 2.79 per nm²", "Si in place of Ti at the (131) twin boundary of TiSi2 (C54), 2.74 per nm²"], "about": "Landauer transmission from plane-wave DFT, in r²SCAN, PBEsol and LAK (the meta-GGA of Lebeda, Aschebrock and Kümmel), across one flat, ordered boundary that r²SCAN relaxed from potentials' proposals. The resistance leaves out the perfect crystals' ballistic one. We found no usable measurement of what a known amount of an impurity adds to a boundary's resistance. On elemental metals' clean boundaries this method missed its lab check, as in earlier studies, since real polycrystals resisted up to several times as much. The guests are an ordered array, relaxed from the lowest site that a dilute search found."}, {"for": ["Si at the Σ11 (113)[1-10] symmetric tilt boundary of Ir (fcc), 2.72 per nm²", "Si at the Σ11 (113)[1-10] symmetric tilt boundary of W (bcc), 3.0 per nm²", "Si at the Σ11 (332)[1-10] symmetric tilt boundary of W (bcc), 4.25 per nm²", "Si at the Σ13 (431)[-111] symmetric tilt boundary of W (bcc), 3.91 per nm²", "Si at the Σ13 (510)[001] symmetric tilt boundary of W (bcc), 3.91 per nm²", "Si at the Σ17 (530)[001] symmetric tilt boundary of W (bcc), 3.42 per nm²", "Si at the Σ19 (116)[1-10] symmetric tilt boundary of W (bcc), 3.23 per nm²", "Si at the Σ3 (110) twist boundary of W (bcc), 2.35 per nm²", "Si at the Σ3 (111)[1-10] symmetric tilt boundary of Ir (fcc), 3.12 per nm²", "Si at the Σ3 (111)[1-10] symmetric tilt boundary of W (bcc), 2.87 per nm²", "Si at the Σ3 (112)[1-10] symmetric tilt boundary of Ir (fcc), 2.76 per nm²", "Si at the Σ3 (112)[1-10] symmetric tilt boundary of W (bcc), 2.71 per nm²", "Si at the Σ5 (001) twist boundary of Ir (fcc), 2.71 per nm²", "Si at the Σ5 (001) twist boundary of W (bcc), 1.99 per nm²", "Si at the Σ5 (210)[001] symmetric tilt boundary of Ir (fcc), 3.03 per nm²", "Si at the Σ5 (210)[001] symmetric tilt boundary of W (bcc), 1.11 per nm²", "Si at the Σ5 (310)[001] symmetric tilt boundary of Ir (fcc), 1.07 per nm²", "Si at the Σ5 (310)[001] symmetric tilt boundary of W (bcc), 3.15 per nm²", "Si at the Σ7 (321)[-111] symmetric tilt boundary of Ir (fcc), 3.62 per nm²", "Si at the Σ7 (321)[-111] symmetric tilt boundary of W (bcc), 2.66 per nm²", "Si at the Σ9 (114)[1-10] symmetric tilt boundary of Ir (fcc), 3.19 per nm²", "Si at the Σ9 (114)[1-10] symmetric tilt boundary of W (bcc), 2.35 per nm²", "Si at the Σ9 (221)[1-10] symmetric tilt boundary of Ir (fcc), 2.25 per nm²", "Si at the Σ9 (221)[1-10] symmetric tilt boundary of W (bcc), 1.11 per nm²"], "about": "Landauer transmission from plane-wave DFT, in r²SCAN, PBEsol, LAK (the meta-GGA of Lebeda, Aschebrock and Kümmel) and PBEsol+SOC (with spin–orbit coupling), across one flat, ordered boundary that r²SCAN relaxed from potentials' proposals. The resistance leaves out the perfect crystals' ballistic one. We found no usable measurement of what a known amount of an impurity adds to a boundary's resistance. On elemental metals' clean boundaries this method missed its lab check, as in earlier studies, since real polycrystals resisted up to several times as much. The guests are an ordered array, relaxed from the lowest site that a dilute search found."}], "members": [{"member": "Si at the Σ11 (113)[1-10] symmetric tilt boundary of Cu (fcc), 3.14 per nm²", "note": "The clean boundary has 0.065 fΩ m² in r²SCAN. In r²SCAN and PBEsol and LAK this cell or the clean one lacks the second, refined self-consistent run, so their difference is less sure.", "r²SCAN": 211.0, "PBEsol": 198.0, "LAK": 220.0}, {"member": "Si at the Σ11 (332)[1-10] symmetric tilt boundary of Cu (fcc), 3.34 per nm²", "note": "The clean boundary has 0.183 fΩ m² in r²SCAN. In r²SCAN and PBEsol and LAK this cell or the clean one lacks the second, refined self-consistent run, so their difference is less sure.", "r²SCAN": 50.0, "PBEsol": 44.0, "LAK": 55.0}, {"member": "Si at the Σ13 (320)[001] symmetric tilt boundary of Cu (fcc), 4.34 per nm²", "note": "The clean boundary has 0.117 fΩ m² in r²SCAN. In r²SCAN and PBEsol and LAK this cell or the clean one lacks the second, refined self-consistent run, so their difference is less sure.", "r²SCAN": 182.0, "PBEsol": 173.0, "LAK": 193.0}, {"member": "Si at the Σ13 (431)[-111] symmetric tilt boundary of Cu (fcc), 3.07 per nm²", "note": "The clean boundary has 0.141 fΩ m² in r²SCAN. In r²SCAN and PBEsol and LAK this cell or the clean one lacks the second, refined self-consistent run, so their difference is less sure.", "r²SCAN": 112.0, "PBEsol": 105.0, "LAK": 116.0}, {"member": "Si at the Σ13 (510)[001] symmetric tilt boundary of Cu (fcc), 3.07 per nm²", "note": "The clean boundary has 0.112 fΩ m² in r²SCAN. In r²SCAN and PBEsol and LAK this cell or the clean one lacks the second, refined self-consistent run, so their difference is less sure.", "r²SCAN": 134.0, "PBEsol": 128.0, "LAK": 140.0}, {"member": "Si at the Σ17 (410)[001] symmetric tilt boundary of Cu (fcc), 3.79 per nm²", "note": "The clean boundary has 0.129 fΩ m² in r²SCAN. In r²SCAN and PBEsol and LAK this cell or the clean one lacks the second, refined self-consistent run, so their difference is less sure.", "r²SCAN": 135.0, "PBEsol": 128.0, "LAK": 143.0}, {"member": "Si at the Σ19 (331)[1-10] symmetric tilt boundary of Cu (fcc), 3.59 per nm²", "note": "The clean boundary has 0.255 fΩ m² in r²SCAN. In r²SCAN and PBEsol and LAK this cell or the clean one lacks the second, refined self-consistent run, so their difference is less sure.", "r²SCAN": 43.0, "PBEsol": 37.0, "LAK": 47.0}, {"member": "Si at the Σ27 (115)[1-10] symmetric tilt boundary of Cu (fcc), 3.01 per nm²", "note": "The clean boundary has 0.121 fΩ m² in r²SCAN. The bicrystal in which it was searched was distorted even in its grains' middles, so thicker grains may have another form. In r²SCAN and PBEsol and LAK this cell or the clean one lacks the second, refined self-consistent run, so their difference is less sure. An atom moved by 0.6 Å in the last relaxation, so this form differs from the bicrystal's.", "r²SCAN": 126.0, "PBEsol": 114.0, "LAK": 134.0}, {"member": "Si at the Σ3 (111)[1-10] symmetric tilt boundary of Cu (fcc), 3.01 per nm²", "note": "The clean boundary has 0.0251 fΩ m² in r²SCAN. In r²SCAN the guest hardly binds to this boundary, if at all, so it wouldn't gather there. Its site lies 0.0 Å from the plane. In r²SCAN and PBEsol and LAK this cell or the clean one lacks the second, refined self-consistent run, so their difference is less sure.", "r²SCAN": 425.0, "PBEsol": 367.0, "LAK": 454.0}, {"member": "Si at the Σ3 (112)[1-10] symmetric tilt boundary of Cu (fcc), 3.19 per nm²", "note": "The clean boundary has 0.105 fΩ m² in r²SCAN. In r²SCAN and PBEsol and LAK this cell or the clean one lacks the second, refined self-consistent run, so their difference is less sure.", "r²SCAN": 136.0, "PBEsol": 130.0, "LAK": 140.0}, {"member": "Si at the Σ5 (001) twist boundary of Cu (fcc), 3.13 per nm²", "note": "The clean boundary has 0.158 fΩ m² in r²SCAN. From its start at the searched site the grains slid by 0.5 Å, and neighbours' distances changed by up to 0.5 Å. So the boundary has changed its form, and the added resistance includes that. In r²SCAN and PBEsol and LAK this cell or the clean one lacks the second, refined self-consistent run, so their difference is less sure.", "r²SCAN": 91.0, "PBEsol": 81.0, "LAK": 103.0}, {"member": "Si at the Σ5 (210)[001] symmetric tilt boundary of Cu (fcc), 3.5 per nm²", "note": "The clean boundary has 0.141 fΩ m² in r²SCAN. From its start at the searched site the grains slid by 1.3 Å, and neighbours' distances changed by up to 1.0 Å. So the boundary has changed its form, and the added resistance includes that. In r²SCAN and PBEsol and LAK this cell or the clean one lacks the second, refined self-consistent run, so their difference is less sure.", "r²SCAN": 161.0, "PBEsol": 152.0, "LAK": 171.0}, {"member": "Si at the Σ5 (310)[001] symmetric tilt boundary of Cu (fcc), 2.47 per nm²", "note": "The clean boundary has 0.153 fΩ m² in r²SCAN. In r²SCAN and PBEsol and LAK this cell or the clean one lacks the second, refined self-consistent run, so their difference is less sure.", "r²SCAN": 74.0, "PBEsol": 68.0, "LAK": 81.0}, {"member": "Si at the Σ7 (111) twist boundary of Cu (fcc), 2.58 per nm²", "note": "The clean boundary has 0.104 fΩ m² in r²SCAN. From its start at the searched site the grains slid by 0.4 Å, and neighbours' distances changed by up to 1.7 Å. So the boundary has changed its form, and the added resistance includes that. In r²SCAN and PBEsol and LAK this cell or the clean one lacks the second, refined self-consistent run, so their difference is less sure.", "r²SCAN": 64.0, "PBEsol": 56.0, "LAK": 71.0}, {"member": "Si at the Σ7 (321)[-111] symmetric tilt boundary of Cu (fcc), 4.18 per nm²", "note": "The clean boundary has 0.157 fΩ m² in r²SCAN. In r²SCAN and PBEsol and LAK this cell or the clean one lacks the second, refined self-consistent run, so their difference is less sure.", "r²SCAN": 119.0, "PBEsol": 112.0, "LAK": 125.0}, {"member": "Si at the Σ9 (114)[1-10] symmetric tilt boundary of Cu (fcc), 3.69 per nm²", "note": "The clean boundary has 0.118 fΩ m² in r²SCAN. Few or none of the search's random starts led straight to this form, so a lower one may well exist. In r²SCAN and PBEsol and LAK this cell or the clean one lacks the second, refined self-consistent run, so their difference is less sure.", "r²SCAN": 144.0, "PBEsol": 131.0, "LAK": 152.0}, {"member": "Si at the Σ9 (221)[1-10] symmetric tilt boundary of Cu (fcc), 2.61 per nm²", "note": "The clean boundary has 0.25 fΩ m² in r²SCAN. In r²SCAN and PBEsol and LAK this cell or the clean one lacks the second, refined self-consistent run, so their difference is less sure.", "r²SCAN": 17.0, "PBEsol": 14.0, "LAK": 21.0}, {"member": "Si at the (10-11)[1-210] symmetric tilt boundary of Ru (hcp), 2.53 per nm²", "note": "The clean boundary has 0.284 fΩ m² in r²SCAN. In r²SCAN and PBEsol and LAK this cell or the clean one lacks the second, refined self-consistent run, so their difference is less sure.", "r²SCAN": 89.0, "PBEsol": 91.0, "LAK": 88.0}, {"member": "Si at the (10-12)[1-210] symmetric tilt boundary of Ru (hcp), 2.92 per nm²", "note": "The clean boundary has 0.544 fΩ m² in r²SCAN. In r²SCAN and PBEsol and LAK this cell or the clean one lacks the second, refined self-consistent run, so their difference is less sure. In the transmission's longer slab r²SCAN leaves a force of 0.13 eV/Å on a relaxed atom.", "r²SCAN": 3.0, "PBEsol": 3.0, "LAK": 3.0}, {"member": "Si at the (10-13)[1-210] symmetric tilt boundary of Ru (hcp), 2.25 per nm²", "note": "The clean boundary has 0.319 fΩ m² in r²SCAN. In r²SCAN and PBEsol and LAK this cell or the clean one lacks the second, refined self-consistent run, so their difference is less sure. In the transmission's longer slab r²SCAN leaves a force of 0.16 eV/Å on a relaxed atom.", "r²SCAN": 47.0, "PBEsol": 46.0, "LAK": 48.0}, {"member": "Si at the (11-21)[1-100] symmetric tilt boundary of Ru (hcp), 2.39 per nm²", "note": "The clean boundary has 0.396 fΩ m² in r²SCAN. From its start at the searched site the grains slid by 0.4 Å, and neighbours' distances changed by up to 0.3 Å. So the boundary has changed its form, and the added resistance includes that. In r²SCAN and PBEsol and LAK this cell or the clean one lacks the second, refined self-consistent run, so their difference is less sure.", "r²SCAN": 38.0, "PBEsol": 38.0, "LAK": 37.0}, {"member": "Si at the (11-22)[1-100] symmetric tilt boundary of Ru (hcp), 4.23 per nm²", "note": "The clean boundary has 0.392 fΩ m² in r²SCAN. In r²SCAN and PBEsol and LAK this cell or the clean one lacks the second, refined self-consistent run, so their difference is less sure.", "r²SCAN": 87.0, "PBEsol": 87.0, "LAK": 87.0}, {"member": "Si at the (11-23)[1-100] symmetric tilt boundary of Ru (hcp), 3.63 per nm²", "note": "The clean boundary has 0.649 fΩ m² in r²SCAN. From its start at the searched site the grains slid by 0.6 Å, and neighbours' distances changed by up to 0.5 Å. So the boundary has changed its form, and the added resistance includes that. In r²SCAN and PBEsol and LAK this cell or the clean one lacks the second, refined self-consistent run, so their difference is less sure. In the transmission's longer slab r²SCAN leaves a force of 0.13 eV/Å on a relaxed atom.", "r²SCAN": 26.0, "PBEsol": 27.0, "LAK": 26.0}, {"member": "Si at the (11-24)[1-100] symmetric tilt boundary of Ru (hcp), 3.1 per nm²", "note": "The clean boundary has 0.743 fΩ m² in r²SCAN. In r²SCAN and PBEsol and LAK this cell or the clean one lacks the second, refined self-consistent run, so their difference is less sure. In the transmission's longer slab r²SCAN leaves a force of 0.18 eV/Å on a relaxed atom.", "r²SCAN": -12.0, "PBEsol": -12.0, "LAK": -11.0}, {"member": "Si at the (20-21)[1-210] symmetric tilt boundary of Ru (hcp), 4.18 per nm²", "note": "The clean boundary has 0.466 fΩ m² in r²SCAN. In r²SCAN and PBEsol and LAK this cell or the clean one lacks the second, refined self-consistent run, so their difference is less sure. In the transmission's longer slab r²SCAN leaves a force of 0.17 eV/Å on a relaxed atom.", "r²SCAN": 48.0, "PBEsol": 46.0, "LAK": 49.0}, {"member": "Si at the (21-31) twin boundary of Ru (hcp), 3.21 per nm²", "note": "The clean boundary has 0.767 fΩ m² in r²SCAN. From its start at the searched site the grains slid by 0.4 Å, and neighbours' distances changed by up to 0.4 Å. So the boundary has changed its form, and the added resistance includes that. In r²SCAN and PBEsol and LAK this cell or the clean one lacks the second, refined self-consistent run, so their difference is less sure.", "r²SCAN": 28.0, "PBEsol": 28.0, "LAK": 28.0}, {"member": "Si at the Σ11 (113)[1-10] symmetric tilt boundary of Al (fcc), 2.52 per nm²", "note": "The clean boundary has 0.347 fΩ m² in r²SCAN. In r²SCAN and PBEsol and LAK this cell or the clean one lacks the second, refined self-consistent run, so their difference is less sure.", "r²SCAN": 3.0, "PBEsol": 4.0, "LAK": 4.0}, {"member": "Si at the Σ11 (113)[1-10] symmetric tilt boundary of Ir (fcc), 2.72 per nm²", "note": "The clean boundary has 0.284 fΩ m² in r²SCAN. In r²SCAN and PBEsol and LAK and PBEsol+SOC this cell or the clean one lacks the second, refined self-consistent run, so their difference is less sure.", "r²SCAN": 66.0, "PBEsol": 67.0, "LAK": 65.0, "PBEsol+SOC": 55.0}, {"member": "Si at the Σ11 (113)[1-10] symmetric tilt boundary of Mo (bcc), 3.04 per nm²", "note": "The clean boundary has 0.858 fΩ m² in r²SCAN. In r²SCAN and PBEsol and LAK this cell or the clean one lacks the second, refined self-consistent run, so their difference is less sure. In the transmission's longer slab r²SCAN leaves a force of 0.17 eV/Å on a relaxed atom.", "r²SCAN": 31.0, "PBEsol": 31.0, "LAK": 32.0}, {"member": "Si at the Σ11 (113)[1-10] symmetric tilt boundary of Rh (fcc), 2.78 per nm²", "note": "The clean boundary has 0.194 fΩ m² in r²SCAN. In r²SCAN and PBEsol and LAK this cell or the clean one lacks the second, refined self-consistent run, so their difference is less sure.", "r²SCAN": 72.0, "PBEsol": 70.0, "LAK": 73.0}, {"member": "Si at the Σ11 (113)[1-10] symmetric tilt boundary of W (bcc), 3.0 per nm²", "note": "The clean boundary has 1.34 fΩ m² in r²SCAN. The methods differ by more than twofold on what the guest adds, so its size is unsettled. In r²SCAN and PBEsol and LAK and PBEsol+SOC this cell or the clean one lacks the second, refined self-consistent run, so their difference is less sure.", "r²SCAN": 25.0, "PBEsol": 22.0, "LAK": 33.0, "PBEsol+SOC": 16.0}, {"member": "Si at the Σ11 (332)[1-10] symmetric tilt boundary of Al (fcc), 2.67 per nm²", "note": "The clean boundary has 0.367 fΩ m² in r²SCAN. In r²SCAN and PBEsol and LAK this cell or the clean one lacks the second, refined self-consistent run, so their difference is less sure.", "r²SCAN": -4.0, "PBEsol": -4.0, "LAK": -4.0}, {"member": "Si at the Σ11 (332)[1-10] symmetric tilt boundary of Mo (bcc), 4.3 per nm²", "note": "The clean boundary has 0.914 fΩ m² in r²SCAN. From its start at the searched site the grains slid by 0.5 Å, and neighbours' distances changed by up to 0.2 Å. So the boundary has changed its form, and the added resistance includes that. In r²SCAN and PBEsol and LAK this cell or the clean one lacks the second, refined self-consistent run, so their difference is less sure. In the transmission's longer slab r²SCAN leaves a force of 0.14 eV/Å on a relaxed atom.", "r²SCAN": 11.0, "PBEsol": 9.0, "LAK": 12.0}, {"member": "Si at the Σ11 (332)[1-10] symmetric tilt boundary of W (bcc), 4.25 per nm²", "note": "The clean boundary has 1.74 fΩ m² in r²SCAN. In r²SCAN and PBEsol and LAK and PBEsol+SOC this cell or the clean one lacks the second, refined self-consistent run, so their difference is less sure. In the transmission's longer slab r²SCAN leaves a force of 0.13 eV/Å on a relaxed atom.", "r²SCAN": -23.0, "PBEsol": -19.0, "LAK": -35.0, "PBEsol+SOC": -28.0}, {"member": "Si at the Σ13 (431)[-111] symmetric tilt boundary of Mo (bcc), 3.95 per nm²", "note": "The clean boundary has 0.811 fΩ m² in r²SCAN. In r²SCAN and PBEsol and LAK this cell or the clean one lacks the second, refined self-consistent run, so their difference is less sure. In the transmission's longer slab r²SCAN leaves a force of 0.12 eV/Å on a relaxed atom.", "r²SCAN": 33.0, "PBEsol": 32.0, "LAK": 34.0}, {"member": "Si at the Σ13 (431)[-111] symmetric tilt boundary of W (bcc), 3.91 per nm²", "note": "The clean boundary has 1.48 fΩ m² in r²SCAN. From its start at the searched site the grains slid by 0.7 Å, and neighbours' distances changed by up to 1.5 Å. So the boundary has changed its form, and the added resistance includes that. The methods differ by more than twofold on what the guest adds, so its size is unsettled. In r²SCAN and PBEsol and LAK and PBEsol+SOC this cell or the clean one lacks the second, refined self-consistent run, so their difference is less sure. In the transmission's longer slab r²SCAN leaves a force of 0.12 eV/Å on a relaxed atom.", "r²SCAN": 3.0, "PBEsol": 4.0, "LAK": -5.0, "PBEsol+SOC": 2.0}, {"member": "Si at the Σ13 (510)[001] symmetric tilt boundary of Al (fcc), 2.46 per nm²", "note": "The clean boundary has 0.298 fΩ m² in r²SCAN. In r²SCAN and PBEsol and LAK this cell or the clean one lacks the second, refined self-consistent run, so their difference is less sure.", "r²SCAN": -5.0, "PBEsol": -7.0, "LAK": -5.0}, {"member": "Si at the Σ13 (510)[001] symmetric tilt boundary of Mo (bcc), 3.95 per nm²", "note": "The clean boundary has 0.588 fΩ m² in r²SCAN. In r²SCAN and PBEsol and LAK this cell or the clean one lacks the second, refined self-consistent run, so their difference is less sure.", "r²SCAN": 50.0, "PBEsol": 51.0, "LAK": 49.0}, {"member": "Si at the Σ13 (510)[001] symmetric tilt boundary of W (bcc), 3.91 per nm²", "note": "The clean boundary has 0.788 fΩ m² in r²SCAN. In r²SCAN and PBEsol and LAK and PBEsol+SOC this cell or the clean one lacks the second, refined self-consistent run, so their difference is less sure.", "r²SCAN": 69.0, "PBEsol": 63.0, "LAK": 71.0, "PBEsol+SOC": 62.0}, {"member": "Si at the Σ17 (530)[001] symmetric tilt boundary of Mo (bcc), 3.46 per nm²", "note": "The clean boundary has 0.861 fΩ m² in r²SCAN. In r²SCAN and PBEsol and LAK this cell or the clean one lacks the second, refined self-consistent run, so their difference is less sure.", "r²SCAN": -3.0, "PBEsol": -2.0, "LAK": -6.0}, {"member": "Si at the Σ17 (530)[001] symmetric tilt boundary of W (bcc), 3.42 per nm²", "note": "The clean boundary has 1.55 fΩ m² in r²SCAN. From its start at the searched site the grains slid by 0.7 Å, and neighbours' distances changed by up to 0.6 Å. So the boundary has changed its form, and the added resistance includes that. The methods differ by more than twofold on what the guest adds, so its size is unsettled. In r²SCAN and PBEsol and LAK and PBEsol+SOC this cell or the clean one lacks the second, refined self-consistent run, so their difference is less sure. In the transmission's longer slab r²SCAN leaves a force of 0.13 eV/Å on a relaxed atom.", "r²SCAN": -2.0, "PBEsol": 0.0, "LAK": -7.0, "PBEsol+SOC": 5.0}, {"member": "Si at the Σ19 (116)[1-10] symmetric tilt boundary of Mo (bcc), 3.27 per nm²", "note": "The clean boundary has 0.851 fΩ m² in r²SCAN. In r²SCAN and PBEsol and LAK this cell or the clean one lacks the second, refined self-consistent run, so their difference is less sure. An atom moved by 0.2 Å in the last relaxation, so this form differs from the bicrystal's.", "r²SCAN": 15.0, "PBEsol": 14.0, "LAK": 16.0}, {"member": "Si at the Σ19 (116)[1-10] symmetric tilt boundary of W (bcc), 3.23 per nm²", "note": "The clean boundary has 1.3 fΩ m² in r²SCAN. The methods differ by more than twofold on what the guest adds, so its size is unsettled. In r²SCAN and PBEsol and LAK and PBEsol+SOC this cell or the clean one lacks the second, refined self-consistent run, so their difference is less sure. In the transmission's longer slab r²SCAN leaves a force of 0.11 eV/Å on a relaxed atom.", "r²SCAN": 8.0, "PBEsol": 13.0, "LAK": -3.0, "PBEsol+SOC": 14.0}, {"member": "Si at the Σ19 (331)[1-10] symmetric tilt boundary of Al (fcc), 2.88 per nm²", "note": "The clean boundary has 0.373 fΩ m² in r²SCAN. In r²SCAN and PBEsol and LAK this cell or the clean one lacks the second, refined self-consistent run, so their difference is less sure.", "r²SCAN": 3.0, "PBEsol": 2.0, "LAK": 3.0}, {"member": "Si at the Σ3 (110) twist boundary of Mo (bcc), 2.37 per nm²", "note": "The clean boundary has 0.76 fΩ m² in r²SCAN. In r²SCAN and PBEsol and LAK this cell or the clean one lacks the second, refined self-consistent run, so their difference is less sure.", "r²SCAN": 25.0, "PBEsol": 23.0, "LAK": 27.0}, {"member": "Si at the Σ3 (110) twist boundary of W (bcc), 2.35 per nm²", "note": "The clean boundary has 1.51 fΩ m² in r²SCAN. The methods differ by more than twofold on what the guest adds, so its size is unsettled. In r²SCAN and PBEsol and LAK and PBEsol+SOC this cell or the clean one lacks the second, refined self-consistent run, so their difference is less sure.", "r²SCAN": 11.0, "PBEsol": 12.0, "LAK": 1.0, "PBEsol+SOC": 3.0}, {"member": "Si at the Σ3 (111)[1-10] symmetric tilt boundary of Al (fcc), 2.89 per nm²", "note": "The clean boundary has 0.136 fΩ m² in r²SCAN. In r²SCAN the guest hardly binds to this boundary, if at all, so it wouldn't gather there. Its site lies 0.0 Å from the plane. In r²SCAN and PBEsol and LAK this cell or the clean one lacks the second, refined self-consistent run, so their difference is less sure.", "r²SCAN": 64.0, "PBEsol": 48.0, "LAK": 70.0}, {"member": "Si at the Σ3 (111)[1-10] symmetric tilt boundary of Ir (fcc), 3.12 per nm²", "note": "The clean boundary has 0.0979 fΩ m² in r²SCAN. In r²SCAN and PBEsol and LAK and PBEsol+SOC this cell or the clean one lacks the second, refined self-consistent run, so their difference is less sure.", "r²SCAN": 311.0, "PBEsol": 302.0, "LAK": 320.0, "PBEsol+SOC": 201.0}, {"member": "Si at the Σ3 (111)[1-10] symmetric tilt boundary of Mo (bcc), 2.91 per nm²", "note": "The clean boundary has 0.785 fΩ m² in r²SCAN.", "r²SCAN": 25.0, "PBEsol": 22.0, "LAK": 30.0}, {"member": "Si at the Σ3 (111)[1-10] symmetric tilt boundary of Rh (fcc), 3.2 per nm²", "note": "The clean boundary has 0.0737 fΩ m² in r²SCAN. In r²SCAN and PBEsol and LAK this cell or the clean one lacks the second, refined self-consistent run, so their difference is less sure.", "r²SCAN": 317.0, "PBEsol": 297.0, "LAK": 353.0}, {"member": "Si at the Σ3 (111)[1-10] symmetric tilt boundary of W (bcc), 2.87 per nm²", "note": "The clean boundary has 1.47 fΩ m² in r²SCAN. In r²SCAN and PBEsol and LAK and PBEsol+SOC this cell or the clean one lacks the second, refined self-consistent run, so their difference is less sure.", "r²SCAN": -6.0, "PBEsol": -8.0, "LAK": -7.0, "PBEsol+SOC": -5.0}, {"member": "Si at the Σ3 (112)[1-10] symmetric tilt boundary of Al (fcc), 2.56 per nm²", "note": "The clean boundary has 0.339 fΩ m² in r²SCAN. From its start at the searched site the grains slid by 0.2 Å, and neighbours' distances changed by up to 1.1 Å. So the boundary has changed its form, and the added resistance includes that. In r²SCAN and PBEsol and LAK this cell or the clean one lacks the second, refined self-consistent run, so their difference is less sure.", "r²SCAN": -5.0, "PBEsol": -5.0, "LAK": -4.0}, {"member": "Si at the Σ3 (112)[1-10] symmetric tilt boundary of Ir (fcc), 2.76 per nm²", "note": "The clean boundary has 0.575 fΩ m² in r²SCAN. In r²SCAN and PBEsol and LAK and PBEsol+SOC this cell or the clean one lacks the second, refined self-consistent run, so their difference is less sure.", "r²SCAN": 23.0, "PBEsol": 23.0, "LAK": 24.0, "PBEsol+SOC": 19.0}, {"member": "Si at the Σ3 (112)[1-10] symmetric tilt boundary of Mo (bcc), 2.74 per nm²", "note": "The clean boundary has 0.66 fΩ m² in r²SCAN. In r²SCAN and PBEsol and LAK this cell or the clean one lacks the second, refined self-consistent run, so their difference is less sure. In the transmission's longer slab r²SCAN leaves a force of 0.12 eV/Å on a relaxed atom.", "r²SCAN": 43.0, "PBEsol": 40.0, "LAK": 48.0}, {"member": "Si at the Σ3 (112)[1-10] symmetric tilt boundary of Rh (fcc), 2.83 per nm²", "note": "The clean boundary has 0.368 fΩ m² in r²SCAN. In r²SCAN and PBEsol and LAK this cell or the clean one lacks the second, refined self-consistent run, so their difference is less sure.", "r²SCAN": 30.0, "PBEsol": 26.0, "LAK": 33.0}, {"member": "Si at the Σ3 (112)[1-10] symmetric tilt boundary of W (bcc), 2.71 per nm²", "note": "The clean boundary has 0.996 fΩ m² in r²SCAN. In r²SCAN and PBEsol and LAK and PBEsol+SOC this cell or the clean one lacks the second, refined self-consistent run, so their difference is less sure. In the transmission's longer slab r²SCAN leaves a force of 0.12 eV/Å on a relaxed atom.", "r²SCAN": 51.0, "PBEsol": 42.0, "LAK": 57.0, "PBEsol+SOC": 40.0}, {"member": "Si at the Σ5 (001) twist boundary of Al (fcc), 2.51 per nm²", "note": "The clean boundary has 0.282 fΩ m² in r²SCAN. From its start at the searched site the grains slid by 0.1 Å, and neighbours' distances changed by up to 1.2 Å. So the boundary has changed its form, and the added resistance includes that. In r²SCAN and PBEsol and LAK this cell or the clean one lacks the second, refined self-consistent run, so their difference is less sure.", "r²SCAN": 5.0, "PBEsol": 5.0, "LAK": 4.0}, {"member": "Si at the Σ5 (001) twist boundary of Ir (fcc), 2.71 per nm²", "note": "The clean boundary has 0.604 fΩ m² in r²SCAN. In r²SCAN and PBEsol and LAK and PBEsol+SOC this cell or the clean one lacks the second, refined self-consistent run, so their difference is less sure.", "r²SCAN": 12.0, "PBEsol": 9.0, "LAK": 14.0, "PBEsol+SOC": 10.0}, {"member": "Si at the Σ5 (001) twist boundary of Mo (bcc), 2.01 per nm²", "note": "The clean boundary has 1.12 fΩ m² in r²SCAN. In r²SCAN and PBEsol and LAK this cell or the clean one lacks the second, refined self-consistent run, so their difference is less sure. In the transmission's longer slab r²SCAN leaves a force of 0.11 eV/Å on a relaxed atom.", "r²SCAN": -2.0, "PBEsol": -3.0, "LAK": -2.0}, {"member": "Si at the Σ5 (001) twist boundary of Rh (fcc), 2.77 per nm²", "note": "The clean boundary has 0.398 fΩ m² in r²SCAN. From its start at the searched site the grains slid by 0.5 Å, and neighbours' distances changed by up to 0.5 Å. So the boundary has changed its form, and the added resistance includes that. In r²SCAN and PBEsol and LAK this cell or the clean one lacks the second, refined self-consistent run, so their difference is less sure.", "r²SCAN": 14.0, "PBEsol": 10.0, "LAK": 17.0}, {"member": "Si at the Σ5 (001) twist boundary of W (bcc), 1.99 per nm²", "note": "The clean boundary has 2.02 fΩ m² in r²SCAN. In r²SCAN and PBEsol and LAK and PBEsol+SOC this cell or the clean one lacks the second, refined self-consistent run, so their difference is less sure. In the transmission's longer slab r²SCAN leaves a force of 0.11 eV/Å on a relaxed atom.", "r²SCAN": -18.0, "PBEsol": -19.0, "LAK": -18.0, "PBEsol+SOC": -14.0}, {"member": "Si at the Σ5 (210)[001] symmetric tilt boundary of Al (fcc), 2.8 per nm²", "note": "The clean boundary has 0.437 fΩ m² in r²SCAN. In r²SCAN and PBEsol and LAK this cell or the clean one lacks the second, refined self-consistent run, so their difference is less sure.", "r²SCAN": -1.0, "PBEsol": -2.0, "LAK": -1.0}, {"member": "Si at the Σ5 (210)[001] symmetric tilt boundary of Ir (fcc), 3.03 per nm²", "note": "The clean boundary has 0.456 fΩ m² in r²SCAN. In r²SCAN and PBEsol and LAK and PBEsol+SOC this cell or the clean one lacks the second, refined self-consistent run, so their difference is less sure.", "r²SCAN": 63.0, "PBEsol": 61.0, "LAK": 62.0, "PBEsol+SOC": 51.0}, {"member": "Si at the Σ5 (210)[001] symmetric tilt boundary of Mo (bcc), 1.13 per nm²", "note": "The clean boundary has 0.946 fΩ m² in r²SCAN. In r²SCAN and PBEsol and LAK this cell or the clean one lacks the second, refined self-consistent run, so their difference is less sure.", "r²SCAN": 1.0, "PBEsol": -1.0, "LAK": 2.0}, {"member": "Si at the Σ5 (210)[001] symmetric tilt boundary of Rh (fcc), 3.1 per nm²", "note": "The clean boundary has 0.309 fΩ m² in r²SCAN. From its start at the searched site the grains slid by 0.8 Å, and neighbours' distances changed by up to 0.8 Å. So the boundary has changed its form, and the added resistance includes that. In r²SCAN and PBEsol and LAK this cell or the clean one lacks the second, refined self-consistent run, so their difference is less sure. In the transmission's longer slab r²SCAN leaves a force of 0.12 eV/Å on a relaxed atom.", "r²SCAN": 74.0, "PBEsol": 72.0, "LAK": 75.0}, {"member": "Si at the Σ5 (210)[001] symmetric tilt boundary of W (bcc), 1.11 per nm²", "note": "The clean boundary has 1.41 fΩ m² in r²SCAN. The methods differ by more than twofold on what the guest adds, so its size is unsettled. In r²SCAN and PBEsol and LAK and PBEsol+SOC this cell or the clean one lacks the second, refined self-consistent run, so their difference is less sure. In the transmission's longer slab r²SCAN leaves a force of 0.14 eV/Å on a relaxed atom.", "r²SCAN": 4.0, "PBEsol": 2.0, "LAK": 9.0, "PBEsol+SOC": 1.0}, {"member": "Si at the Σ5 (310)[001] symmetric tilt boundary of Al (fcc), 3.96 per nm²", "note": "The clean boundary has 0.345 fΩ m² in r²SCAN. In r²SCAN and PBEsol and LAK this cell or the clean one lacks the second, refined self-consistent run, so their difference is less sure.", "r²SCAN": 7.0, "PBEsol": 4.0, "LAK": 8.0}, {"member": "Si at the Σ5 (310)[001] symmetric tilt boundary of Ir (fcc), 1.07 per nm²", "note": "The clean boundary has 0.789 fΩ m² in r²SCAN. In r²SCAN and PBEsol and LAK and PBEsol+SOC this cell or the clean one lacks the second, refined self-consistent run, so their difference is less sure. In the transmission's longer slab r²SCAN leaves a force of 0.12 eV/Å on a relaxed atom.", "r²SCAN": -3.0, "PBEsol": -4.0, "LAK": -2.0, "PBEsol+SOC": -6.0}, {"member": "Si at the Σ5 (310)[001] symmetric tilt boundary of Mo (bcc), 3.19 per nm²", "note": "The clean boundary has 0.666 fΩ m² in r²SCAN. From its start at the searched site the grains slid by 0.5 Å, and neighbours' distances changed by up to 0.3 Å. So the boundary has changed its form, and the added resistance includes that.", "r²SCAN": 49.0, "PBEsol": 48.0, "LAK": 51.0}, {"member": "Si at the Σ5 (310)[001] symmetric tilt boundary of Rh (fcc), 4.38 per nm²", "note": "The clean boundary has 0.525 fΩ m² in r²SCAN. In r²SCAN and PBEsol and LAK this cell or the clean one lacks the second, refined self-consistent run, so their difference is less sure. In the transmission's longer slab r²SCAN leaves a force of 0.12 eV/Å on a relaxed atom.", "r²SCAN": 19.0, "PBEsol": 17.0, "LAK": 22.0}, {"member": "Si at the Σ5 (310)[001] symmetric tilt boundary of W (bcc), 3.15 per nm²", "note": "The clean boundary has 1.13 fΩ m² in r²SCAN. From its start at the searched site the grains slid by 0.6 Å, and neighbours' distances changed by up to 0.3 Å. So the boundary has changed its form, and the added resistance includes that. The methods differ by more than twofold on what the guest adds, so its size is unsettled. In r²SCAN and PBEsol and LAK and PBEsol+SOC this cell or the clean one lacks the second, refined self-consistent run, so their difference is less sure.", "r²SCAN": -9.0, "PBEsol": -7.0, "LAK": -10.0, "PBEsol+SOC": -4.0}, {"member": "Si at the Σ7 (0001) twist boundary of Ru (hcp), 2.26 per nm²", "note": "The clean boundary has 0.627 fΩ m² in r²SCAN. From its start at the searched site the grains slid by 0.1 Å, and neighbours' distances changed by up to 1.2 Å. So the boundary has changed its form, and the added resistance includes that. In r²SCAN and PBEsol and LAK this cell or the clean one lacks the second, refined self-consistent run, so their difference is less sure.", "r²SCAN": 5.0, "PBEsol": 5.0, "LAK": 5.0}, {"member": "Si at the Σ7 (21-30)[0001] symmetric tilt boundary of Ru (hcp), 3.28 per nm²", "note": "The clean boundary has 0.576 fΩ m² in r²SCAN. From its start at the searched site the grains slid by 0.4 Å, and neighbours' distances changed by up to 0.3 Å. So the boundary has changed its form, and the added resistance includes that. In r²SCAN and PBEsol and LAK this cell or the clean one lacks the second, refined self-consistent run, so their difference is less sure.", "r²SCAN": 39.0, "PBEsol": 36.0, "LAK": 41.0}, {"member": "Si at the Σ7 (321)[-111] symmetric tilt boundary of Ir (fcc), 3.62 per nm²", "note": "The clean boundary has 0.755 fΩ m² in r²SCAN. From its start at the searched site the grains slid by 0.8 Å, and neighbours' distances changed by up to 0.7 Å. So the boundary has changed its form, and the added resistance includes that. The methods differ by more than twofold on what the guest adds, so its size is unsettled. In r²SCAN and PBEsol and LAK and PBEsol+SOC this cell or the clean one lacks the second, refined self-consistent run, so their difference is less sure.", "r²SCAN": -9.0, "PBEsol": -8.0, "LAK": -11.0, "PBEsol+SOC": -3.0}, {"member": "Si at the Σ7 (321)[-111] symmetric tilt boundary of Mo (bcc), 2.69 per nm²", "note": "The clean boundary has 0.767 fΩ m² in r²SCAN. From its start at the searched site the grains slid by 0.4 Å, and neighbours' distances changed by up to 0.7 Å. So the boundary has changed its form, and the added resistance includes that. In r²SCAN and PBEsol and LAK this cell or the clean one lacks the second, refined self-consistent run, so their difference is less sure. In the transmission's longer slab r²SCAN leaves a force of 0.12 eV/Å on a relaxed atom.", "r²SCAN": 43.0, "PBEsol": 39.0, "LAK": 47.0}, {"member": "Si at the Σ7 (321)[-111] symmetric tilt boundary of Rh (fcc), 3.7 per nm²", "note": "The clean boundary has 0.503 fΩ m² in r²SCAN. From its start at the searched site the grains slid by 1.1 Å, and neighbours' distances changed by up to 0.9 Å. So the boundary has changed its form, and the added resistance includes that. In r²SCAN and PBEsol and LAK this cell or the clean one lacks the second, refined self-consistent run, so their difference is less sure.", "r²SCAN": -10.0, "PBEsol": -9.0, "LAK": -10.0}, {"member": "Si at the Σ7 (321)[-111] symmetric tilt boundary of W (bcc), 2.66 per nm²", "note": "The clean boundary has 1.17 fΩ m² in r²SCAN. In r²SCAN and PBEsol and LAK and PBEsol+SOC this cell or the clean one lacks the second, refined self-consistent run, so their difference is less sure.", "r²SCAN": 43.0, "PBEsol": 39.0, "LAK": 40.0, "PBEsol+SOC": 34.0}, {"member": "Si at the Σ9 (114)[1-10] symmetric tilt boundary of Ir (fcc), 3.19 per nm²", "note": "The clean boundary has 0.55 fΩ m² in r²SCAN. Few or none of the search's random starts led straight to this form, so a lower one may well exist. In r²SCAN and PBEsol and LAK and PBEsol+SOC this cell or the clean one lacks the second, refined self-consistent run, so their difference is less sure.", "r²SCAN": 14.0, "PBEsol": 13.0, "LAK": 16.0, "PBEsol+SOC": 13.0}, {"member": "Si at the Σ9 (114)[1-10] symmetric tilt boundary of Mo (bcc), 2.37 per nm²", "note": "The clean boundary has 0.891 fΩ m² in r²SCAN. In LAK: the program didn't reach its target for the k-points.", "r²SCAN": -4.0, "PBEsol": -1.0, "LAK": -6.0}, {"member": "Si at the Σ9 (114)[1-10] symmetric tilt boundary of Rh (fcc), 3.26 per nm²", "note": "The clean boundary has 0.41 fΩ m² in r²SCAN. In r²SCAN and PBEsol and LAK this cell or the clean one lacks the second, refined self-consistent run, so their difference is less sure.", "r²SCAN": 12.0, "PBEsol": 12.0, "LAK": 13.0}, {"member": "Si at the Σ9 (114)[1-10] symmetric tilt boundary of W (bcc), 2.35 per nm²", "note": "The clean boundary has 1.32 fΩ m² in r²SCAN. In r²SCAN and PBEsol and LAK and PBEsol+SOC this cell or the clean one lacks the second, refined self-consistent run, so their difference is less sure. In the transmission's longer slab r²SCAN leaves a force of 0.11 eV/Å on a relaxed atom. An atom moved by 0.4 Å in the last relaxation, so this form differs from the bicrystal's.", "r²SCAN": 7.0, "PBEsol": 9.0, "LAK": 5.0, "PBEsol+SOC": 5.0}, {"member": "Si at the Σ9 (221)[1-10] symmetric tilt boundary of Ir (fcc), 2.25 per nm²", "note": "The clean boundary has 0.634 fΩ m² in r²SCAN. In r²SCAN and PBEsol and LAK and PBEsol+SOC this cell or the clean one lacks the second, refined self-consistent run, so their difference is less sure.", "r²SCAN": 13.0, "PBEsol": 13.0, "LAK": 12.0, "PBEsol+SOC": 9.0}, {"member": "Si at the Σ9 (221)[1-10] symmetric tilt boundary of Mo (bcc), 3.36 per nm²", "note": "The clean boundary has 0.894 fΩ m² in r²SCAN. In r²SCAN and PBEsol and LAK this cell or the clean one lacks the second, refined self-consistent run, so their difference is less sure. In the transmission's longer slab r²SCAN leaves a force of 0.12 eV/Å on a relaxed atom.", "r²SCAN": 26.0, "PBEsol": 22.0, "LAK": 33.0}, {"member": "Si at the Σ9 (221)[1-10] symmetric tilt boundary of Rh (fcc), 2.31 per nm²", "note": "The clean boundary has 0.404 fΩ m² in r²SCAN. In r²SCAN and PBEsol and LAK this cell or the clean one lacks the second, refined self-consistent run, so their difference is less sure. In the transmission's longer slab r²SCAN leaves a force of 0.10 eV/Å on a relaxed atom.", "r²SCAN": 18.0, "PBEsol": 18.0, "LAK": 18.0}, {"member": "Si at the Σ9 (221)[1-10] symmetric tilt boundary of W (bcc), 1.11 per nm²", "note": "The clean boundary has 1.84 fΩ m² in r²SCAN. In r²SCAN and PBEsol and LAK and PBEsol+SOC this cell or the clean one lacks the second, refined self-consistent run, so their difference is less sure. In the transmission's longer slab r²SCAN leaves a force of 0.15 eV/Å on a relaxed atom.", "r²SCAN": 7.0, "PBEsol": 6.0, "LAK": 7.0, "PBEsol+SOC": 7.0}, {"member": "Si in place of Al at the (101)[010] symmetric tilt boundary of CuAl2 (θ phase), 4.34 per nm²", "note": "The clean boundary has 0.669 fΩ m² in r²SCAN. In r²SCAN and PBEsol and LAK this cell or the clean one lacks the second, refined self-consistent run, so their difference is less sure.", "r²SCAN": 19.0, "PBEsol": 17.0, "LAK": 20.0}, {"member": "Si in place of Al at the (112)[1-10] symmetric tilt boundary of CuAl2 (θ phase), 1.21 per nm²", "note": "The clean boundary has 0.588 fΩ m² in r²SCAN. Its disturbed atoms lie in separate layers, or spread over more than 9 Å, so it may include a fault beside the named boundary, and its values are those of the whole. Few or none of the search's random starts led straight to this form, so a lower one may well exist. In r²SCAN and PBEsol and LAK this cell or the clean one lacks the second, refined self-consistent run, so their difference is less sure.", "r²SCAN": 9.0, "PBEsol": 9.0, "LAK": 9.0}, {"member": "Si in place of Al at the (211) twin boundary of CuAl2 (θ phase), 2.71 per nm²", "note": "The clean boundary has 0.914 fΩ m² in r²SCAN. Its disturbed atoms lie in separate layers, or spread over more than 9 Å, so it may include a fault beside the named boundary, and its values are those of the whole. In r²SCAN and PBEsol and LAK this cell or the clean one lacks the second, refined self-consistent run, so their difference is less sure.", "r²SCAN": 5.0, "PBEsol": 6.0, "LAK": 5.0}, {"member": "Si in place of Al at the Σ11 (113)[1-10] symmetric tilt boundary of Al3Sc (L12), 1.81 per nm²", "note": "The clean boundary has 1.74 fΩ m² in r²SCAN. In r²SCAN and PBEsol and LAK this cell or the clean one lacks the second, refined self-consistent run, so their difference is less sure.", "r²SCAN": -1.0, "PBEsol": 0.0, "LAK": -1.0}, {"member": "Si in place of Al at the Σ3 (111)[1-10] symmetric tilt boundary of NiAl (CsCl type), 3.52 per nm²", "note": "The clean boundary has 0.7 fΩ m² in r²SCAN. In r²SCAN and PBEsol and LAK this cell or the clean one lacks the second, refined self-consistent run, so their difference is less sure.", "r²SCAN": 12.0, "PBEsol": 12.0, "LAK": 12.0}, {"member": "Si in place of Al at the Σ3 (111)[1-10] symmetric tilt boundary of RuAl (CsCl type), 3.24 per nm²", "note": "The clean boundary has 1.5 fΩ m² in r²SCAN. In r²SCAN the guest hardly binds to this boundary, if at all, so it wouldn't gather there. Its site lies 2.1 Å from the plane. In r²SCAN and PBEsol and LAK this cell or the clean one lacks the second, refined self-consistent run, so their difference is less sure.", "r²SCAN": -7.0, "PBEsol": -5.0, "LAK": -8.0}, {"member": "Si in place of Al at the Σ3 (112)[1-10] symmetric tilt boundary of Al3Sc (L12), 1.22 per nm²", "note": "The clean boundary has 1.78 fΩ m² in r²SCAN. In r²SCAN and PBEsol and LAK this cell or the clean one lacks the second, refined self-consistent run, so their difference is less sure. In the transmission's longer slab r²SCAN leaves a force of 0.10 eV/Å on a relaxed atom.", "r²SCAN": -2.0, "PBEsol": -2.0, "LAK": -2.0}, {"member": "Si in place of Al at the Σ3 (112)[1-10] symmetric tilt boundary of NiAl (CsCl type), 2.49 per nm²", "note": "The clean boundary has 0.291 fΩ m² in r²SCAN. In r²SCAN and PBEsol and LAK this cell or the clean one lacks the second, refined self-consistent run, so their difference is less sure.", "r²SCAN": 14.0, "PBEsol": 14.0, "LAK": 13.0}, {"member": "Si in place of Al at the Σ3 (112)[1-10] symmetric tilt boundary of RuAl (CsCl type), 2.29 per nm²", "note": "The clean boundary has 0.655 fΩ m² in r²SCAN. In r²SCAN the guest hardly binds to this boundary, if at all, so it wouldn't gather there. Its site lies 2.5 Å from the plane, inside a grain. In r²SCAN and PBEsol and LAK this cell or the clean one lacks the second, refined self-consistent run, so their difference is less sure.", "r²SCAN": 3.0, "PBEsol": 3.0, "LAK": 2.0}, {"member": "Si in place of Al at the Σ5 (210)[001] symmetric tilt boundary of Al3Sc (L12), 2.68 per nm²", "note": "The clean boundary has 1.54 fΩ m² in r²SCAN. In r²SCAN and PBEsol and LAK this cell or the clean one lacks the second, refined self-consistent run, so their difference is less sure.", "r²SCAN": 16.0, "PBEsol": 14.0, "LAK": 15.0}, {"member": "Si in place of Al at the Σ5 (210)[001] symmetric tilt boundary of NiAl (CsCl type), 2.73 per nm²", "note": "The clean boundary has 0.817 fΩ m² in r²SCAN. In r²SCAN and PBEsol and LAK this cell or the clean one lacks the second, refined self-consistent run, so their difference is less sure.", "r²SCAN": 7.0, "PBEsol": 7.0, "LAK": 7.0}, {"member": "Si in place of Al at the Σ5 (210)[001] symmetric tilt boundary of RuAl (CsCl type), 2.51 per nm²", "note": "The clean boundary has 1.81 fΩ m² in r²SCAN. In r²SCAN and PBEsol and LAK this cell or the clean one lacks the second, refined self-consistent run, so their difference is less sure. In the transmission's longer slab r²SCAN leaves a force of 0.16 eV/Å on a relaxed atom.", "r²SCAN": 14.0, "PBEsol": 14.0, "LAK": 15.0}, {"member": "Si in place of Al at the Σ5 (310)[001] symmetric tilt boundary of Al3Sc (L12), 1.89 per nm²", "note": "The clean boundary has 1.79 fΩ m² in r²SCAN. In r²SCAN and PBEsol and LAK this cell or the clean one lacks the second, refined self-consistent run, so their difference is less sure.", "r²SCAN": -1.0, "PBEsol": -2.0, "LAK": -1.0}, {"member": "Si in place of Al at the Σ5 (310)[001] symmetric tilt boundary of CuAl2 (θ phase), 2.2 per nm²", "note": "The clean boundary has 0.502 fΩ m² in r²SCAN. Its disturbed atoms lie in separate layers, or spread over more than 9 Å, so it may include a fault beside the named boundary, and its values are those of the whole. In r²SCAN and PBEsol and LAK this cell or the clean one lacks the second, refined self-consistent run, so their difference is less sure.", "r²SCAN": 13.0, "PBEsol": 14.0, "LAK": 12.0}, {"member": "Si in place of Al at the Σ5 (310)[001] symmetric tilt boundary of NiAl (CsCl type), 3.86 per nm²", "note": "The clean boundary has 0.575 fΩ m² in r²SCAN. In r²SCAN and PBEsol and LAK this cell or the clean one lacks the second, refined self-consistent run, so their difference is less sure.", "r²SCAN": 38.0, "PBEsol": 37.0, "LAK": 38.0}, {"member": "Si in place of Al at the Σ5 (310)[001] symmetric tilt boundary of RuAl (CsCl type), 3.55 per nm²", "note": "The clean boundary has 2.39 fΩ m² in r²SCAN. In r²SCAN and PBEsol and LAK this cell or the clean one lacks the second, refined self-consistent run, so their difference is less sure. In the transmission's longer slab r²SCAN leaves a force of 0.11 eV/Å on a relaxed atom.", "r²SCAN": 9.0, "PBEsol": 9.0, "LAK": 8.0}, {"member": "Si in place of Al at the Σ7 (321)[-111] symmetric tilt boundary of NiAl (CsCl type), 3.26 per nm²", "note": "The clean boundary has 0.739 fΩ m² in r²SCAN. In r²SCAN and PBEsol and LAK this cell or the clean one lacks the second, refined self-consistent run, so their difference is less sure.", "r²SCAN": 10.0, "PBEsol": 10.0, "LAK": 9.0}, {"member": "Si in place of Al at the Σ7 (321)[-111] symmetric tilt boundary of RuAl (CsCl type), 3.0 per nm²", "note": "The clean boundary has 1.12 fΩ m² in r²SCAN. In r²SCAN and PBEsol and LAK this cell or the clean one lacks the second, refined self-consistent run, so their difference is less sure.", "r²SCAN": -6.0, "PBEsol": -6.0, "LAK": -6.0}, {"member": "Si in place of Al at the Σ9 (221)[1-10] symmetric tilt boundary of NiAl (CsCl type), 4.06 per nm²", "note": "The clean boundary has 1.11 fΩ m² in r²SCAN. Few or none of the search's random starts led straight to this form, so a lower one may well exist. In r²SCAN and PBEsol and LAK this cell or the clean one lacks the second, refined self-consistent run, so their difference is less sure.", "r²SCAN": -8.0, "PBEsol": -7.0, "LAK": -9.0}, {"member": "Si in place of Al at the Σ9 (221)[1-10] symmetric tilt boundary of RuAl (CsCl type), 3.75 per nm²", "note": "The clean boundary has 0.85 fΩ m² in r²SCAN. In r²SCAN and PBEsol and LAK this cell or the clean one lacks the second, refined self-consistent run, so their difference is less sure.", "r²SCAN": 1.0, "PBEsol": 1.0, "LAK": 1.0}, {"member": "Si in place of Co at the Σ11 (113)[1-10] symmetric tilt boundary of CoSi2 (fluorite), 2.13 per nm²", "note": "The clean boundary has 1.99 fΩ m² in r²SCAN. In r²SCAN the guest hardly binds to this boundary, if at all, so it wouldn't gather there. Its site lies 0.1 Å from the plane. In r²SCAN and PBEsol and LAK this cell or the clean one lacks the second, refined self-consistent run, so their difference is less sure.", "r²SCAN": 3.0, "PBEsol": 4.0, "LAK": 2.0}, {"member": "Si in place of Co at the Σ3 (112)[1-10] symmetric tilt boundary of CoSi2 (fluorite), 2.89 per nm²", "note": "The clean boundary has 1.71 fΩ m² in r²SCAN. From its start at the searched site the grains slid by 0.5 Å, and neighbours' distances changed by up to 0.5 Å. So the boundary has changed its form, and the added resistance includes that. In r²SCAN and PBEsol and LAK this cell or the clean one lacks the second, refined self-consistent run, so their difference is less sure.", "r²SCAN": 7.0, "PBEsol": 7.0, "LAK": 7.0}, {"member": "Si in place of Co at the Σ5 (310)[001] symmetric tilt boundary of CoSi2 (fluorite), 1.12 per nm²", "note": "The clean boundary has 2.35 fΩ m² in r²SCAN. Few or none of the search's random starts led straight to this form, so a lower one may well exist. In r²SCAN and PBEsol and LAK this cell or the clean one lacks the second, refined self-consistent run, so their difference is less sure.", "r²SCAN": 15.0, "PBEsol": 14.0, "LAK": 15.0}, {"member": "Si in place of Co at the Σ9 (221)[1-10] symmetric tilt boundary of CoSi2 (fluorite), 2.36 per nm²", "note": "The clean boundary has 1.98 fΩ m² in r²SCAN. In r²SCAN and PBEsol and LAK this cell or the clean one lacks the second, refined self-consistent run, so their difference is less sure.", "r²SCAN": 16.0, "PBEsol": 16.0, "LAK": 15.0}, {"member": "Si in place of Cu at the (101)[010] symmetric tilt boundary of CuAl2 (θ phase), 4.34 per nm²", "note": "The clean boundary has 0.669 fΩ m² in r²SCAN. In r²SCAN the guest hardly binds to this boundary, if at all, so it wouldn't gather there. Its site lies 0.0 Å from the plane. In r²SCAN and PBEsol and LAK this cell or the clean one lacks the second, refined self-consistent run, so their difference is less sure.", "r²SCAN": 30.0, "PBEsol": 28.0, "LAK": 34.0}, {"member": "Si in place of Cu at the (112)[1-10] symmetric tilt boundary of CuAl2 (θ phase), 1.21 per nm²", "note": "The clean boundary has 0.588 fΩ m² in r²SCAN. Its disturbed atoms lie in separate layers, or spread over more than 9 Å, so it may include a fault beside the named boundary, and its values are those of the whole. Few or none of the search's random starts led straight to this form, so a lower one may well exist. In r²SCAN the guest hardly binds to this boundary, if at all, so it wouldn't gather there. Its site lies 0.0 Å from the plane. In r²SCAN and PBEsol and LAK this cell or the clean one lacks the second, refined self-consistent run, so their difference is less sure.", "r²SCAN": 11.0, "PBEsol": 12.0, "LAK": 11.0}, {"member": "Si in place of Cu at the (211) twin boundary of CuAl2 (θ phase), 2.71 per nm²", "note": "The clean boundary has 0.914 fΩ m² in r²SCAN. Its disturbed atoms lie in separate layers, or spread over more than 9 Å, so it may include a fault beside the named boundary, and its values are those of the whole. In r²SCAN and PBEsol and LAK this cell or the clean one lacks the second, refined self-consistent run, so their difference is less sure.", "r²SCAN": 10.0, "PBEsol": 12.0, "LAK": 10.0}, {"member": "Si in place of Cu at the Σ5 (310)[001] symmetric tilt boundary of CuAl2 (θ phase), 2.2 per nm²", "note": "The clean boundary has 0.502 fΩ m² in r²SCAN. Its disturbed atoms lie in separate layers, or spread over more than 9 Å, so it may include a fault beside the named boundary, and its values are those of the whole. In r²SCAN the guest hardly binds to this boundary, if at all, so it wouldn't gather there. Its site lies 2.0 Å from the plane. In r²SCAN and PBEsol and LAK this cell or the clean one lacks the second, refined self-consistent run, so their difference is less sure.", "r²SCAN": 25.0, "PBEsol": 27.0, "LAK": 25.0}, {"member": "Si in place of Mo at the (112)[1-10] symmetric tilt boundary of MoSi2 (C11b), 2.44 per nm²", "note": "The clean boundary has 14.8 fΩ m² in r²SCAN. In r²SCAN and PBEsol and LAK this cell or the clean one lacks the second, refined self-consistent run, so their difference is less sure. That matters more in this crystal. In the transmission's longer slab r²SCAN leaves a force of 0.11 eV/Å on a relaxed atom. In r²SCAN, PBEsol and LAK: a crystal has few channels. ", "r²SCAN": -23.0, "PBEsol": -19.0, "LAK": -27.0}, {"member": "Si in place of Ni at the (011) twin boundary of NiSi (MnP type), 3.01 per nm²", "note": "The clean boundary has 1.84 fΩ m² in r²SCAN. In r²SCAN and PBEsol and LAK this cell or the clean one lacks the second, refined self-consistent run, so their difference is less sure.", "r²SCAN": 14.0, "PBEsol": 13.0, "LAK": 13.0}, {"member": "Si in place of Ni at the (101) twin boundary of NiSi (MnP type), 1.98 per nm²", "note": "The clean boundary has 1.67 fΩ m² in r²SCAN. Few or none of the search's random starts led straight to this form, so a lower one may well exist. In r²SCAN and PBEsol and LAK this cell or the clean one lacks the second, refined self-consistent run, so their difference is less sure.", "r²SCAN": -19.0, "PBEsol": -19.0, "LAK": -19.0}, {"member": "Si in place of Ni at the (110) twin boundary of NiSi (MnP type), 2.94 per nm²", "note": "The clean boundary has 1.17 fΩ m² in r²SCAN. In r²SCAN and PBEsol and LAK this cell or the clean one lacks the second, refined self-consistent run, so their difference is less sure.", "r²SCAN": 12.0, "PBEsol": 11.0, "LAK": 11.0}, {"member": "Si in place of Ni at the (111) twin boundary of NiSi (MnP type), 2.63 per nm²", "note": "The clean boundary has 1.55 fΩ m² in r²SCAN. In r²SCAN and PBEsol and LAK this cell or the clean one lacks the second, refined self-consistent run, so their difference is less sure.", "r²SCAN": 9.0, "PBEsol": 11.0, "LAK": 6.0}, {"member": "Si in place of Ni at the Σ3 (111)[1-10] symmetric tilt boundary of NiAl (CsCl type), 3.52 per nm²", "note": "The clean boundary has 0.7 fΩ m² in r²SCAN. In r²SCAN and PBEsol and LAK this cell or the clean one lacks the second, refined self-consistent run, so their difference is less sure.", "r²SCAN": 54.0, "PBEsol": 54.0, "LAK": 54.0}, {"member": "Si in place of Ni at the Σ3 (112)[1-10] symmetric tilt boundary of NiAl (CsCl type), 2.49 per nm²", "note": "The clean boundary has 0.291 fΩ m² in r²SCAN. From its start at the searched site the grains slid by 0.4 Å, and neighbours' distances changed by up to 0.3 Å. So the boundary has changed its form, and the added resistance includes that. In r²SCAN and PBEsol and LAK this cell or the clean one lacks the second, refined self-consistent run, so their difference is less sure.", "r²SCAN": 83.0, "PBEsol": 83.0, "LAK": 79.0}, {"member": "Si in place of Ni at the Σ5 (210)[001] symmetric tilt boundary of NiAl (CsCl type), 2.73 per nm²", "note": "The clean boundary has 0.817 fΩ m² in r²SCAN. In r²SCAN and PBEsol and LAK this cell or the clean one lacks the second, refined self-consistent run, so their difference is less sure.", "r²SCAN": 25.0, "PBEsol": 23.0, "LAK": 25.0}, {"member": "Si in place of Ni at the Σ5 (310)[001] symmetric tilt boundary of NiAl (CsCl type), 3.86 per nm²", "note": "The clean boundary has 0.575 fΩ m² in r²SCAN. From its start at the searched site the grains slid by 0.4 Å, and neighbours' distances changed by up to 0.4 Å. So the boundary has changed its form, and the added resistance includes that. In r²SCAN and PBEsol and LAK this cell or the clean one lacks the second, refined self-consistent run, so their difference is less sure.", "r²SCAN": 108.0, "PBEsol": 104.0, "LAK": 111.0}, {"member": "Si in place of Ni at the Σ7 (321)[-111] symmetric tilt boundary of NiAl (CsCl type), 3.26 per nm²", "note": "The clean boundary has 0.739 fΩ m² in r²SCAN. From its start at the searched site the grains slid by 0.6 Å, and neighbours' distances changed by up to 0.7 Å. So the boundary has changed its form, and the added resistance includes that. In r²SCAN and PBEsol and LAK this cell or the clean one lacks the second, refined self-consistent run, so their difference is less sure.", "r²SCAN": 28.0, "PBEsol": 25.0, "LAK": 26.0}, {"member": "Si in place of Ni at the Σ9 (221)[1-10] symmetric tilt boundary of NiAl (CsCl type), 4.06 per nm²", "note": "The clean boundary has 1.11 fΩ m² in r²SCAN. Few or none of the search's random starts led straight to this form, so a lower one may well exist. In r²SCAN and PBEsol and LAK this cell or the clean one lacks the second, refined self-consistent run, so their difference is less sure.", "r²SCAN": 0.0, "PBEsol": 1.0, "LAK": -3.0}, {"member": "Si in place of Ru at the Σ3 (111)[1-10] symmetric tilt boundary of RuAl (CsCl type), 3.24 per nm²", "note": "The clean boundary has 1.5 fΩ m² in r²SCAN. In r²SCAN and PBEsol and LAK this cell or the clean one lacks the second, refined self-consistent run, so their difference is less sure.", "r²SCAN": 37.0, "PBEsol": 33.0, "LAK": 42.0}, {"member": "Si in place of Ru at the Σ3 (112)[1-10] symmetric tilt boundary of RuAl (CsCl type), 2.29 per nm²", "note": "The clean boundary has 0.655 fΩ m² in r²SCAN. In r²SCAN and PBEsol and LAK this cell or the clean one lacks the second, refined self-consistent run, so their difference is less sure.", "r²SCAN": 84.0, "PBEsol": 88.0, "LAK": 79.0}, {"member": "Si in place of Ru at the Σ5 (210)[001] symmetric tilt boundary of RuAl (CsCl type), 2.51 per nm²", "note": "The clean boundary has 1.81 fΩ m² in r²SCAN. From its start at the searched site the grains slid by 1.7 Å, and neighbours' distances changed by up to 1.3 Å. So the boundary has changed its form, and the added resistance includes that. In r²SCAN and PBEsol and LAK this cell or the clean one lacks the second, refined self-consistent run, so their difference is less sure. In the transmission's longer slab r²SCAN leaves a force of 0.16 eV/Å on a relaxed atom.", "r²SCAN": 38.0, "PBEsol": 39.0, "LAK": 39.0}, {"member": "Si in place of Ru at the Σ5 (310)[001] symmetric tilt boundary of RuAl (CsCl type), 3.55 per nm²", "note": "The clean boundary has 2.39 fΩ m² in r²SCAN. In r²SCAN and PBEsol and LAK this cell or the clean one lacks the second, refined self-consistent run, so their difference is less sure. In the transmission's longer slab r²SCAN leaves a force of 0.11 eV/Å on a relaxed atom.", "r²SCAN": -3.0, "PBEsol": -3.0, "LAK": -3.0}, {"member": "Si in place of Ru at the Σ7 (321)[-111] symmetric tilt boundary of RuAl (CsCl type), 3.0 per nm²", "note": "The clean boundary has 1.12 fΩ m² in r²SCAN. From its start at the searched site the grains slid by 1.9 Å, and neighbours' distances changed by up to 1.7 Å. So the boundary has changed its form, and the added resistance includes that. In r²SCAN and PBEsol and LAK this cell or the clean one lacks the second, refined self-consistent run, so their difference is less sure.", "r²SCAN": 59.0, "PBEsol": 59.0, "LAK": 59.0}, {"member": "Si in place of Ru at the Σ9 (221)[1-10] symmetric tilt boundary of RuAl (CsCl type), 3.75 per nm²", "note": "The clean boundary has 0.85 fΩ m² in r²SCAN. In r²SCAN and PBEsol and LAK this cell or the clean one lacks the second, refined self-consistent run, so their difference is less sure.", "r²SCAN": 132.0, "PBEsol": 129.0, "LAK": 130.0}, {"member": "Si in place of Sc at the Σ11 (113)[1-10] symmetric tilt boundary of Al3Sc (L12), 1.81 per nm²", "note": "The clean boundary has 1.74 fΩ m² in r²SCAN. From its start at the searched site the grains slid by 0.2 Å, and neighbours' distances changed by up to 1.3 Å. So the boundary has changed its form, and the added resistance includes that. In r²SCAN and PBEsol and LAK this cell or the clean one lacks the second, refined self-consistent run, so their difference is less sure.", "r²SCAN": -14.0, "PBEsol": -14.0, "LAK": -14.0}, {"member": "Si in place of Sc at the Σ3 (112)[1-10] symmetric tilt boundary of Al3Sc (L12), 1.22 per nm²", "note": "The clean boundary has 1.78 fΩ m² in r²SCAN. In r²SCAN and PBEsol and LAK this cell or the clean one lacks the second, refined self-consistent run, so their difference is less sure. In the transmission's longer slab r²SCAN leaves a force of 0.11 eV/Å on a relaxed atom.", "r²SCAN": -1.0, "PBEsol": 0.0, "LAK": 0.0}, {"member": "Si in place of Sc at the Σ5 (210)[001] symmetric tilt boundary of Al3Sc (L12), 2.68 per nm²", "note": "The clean boundary has 1.54 fΩ m² in r²SCAN. In r²SCAN and PBEsol and LAK this cell or the clean one lacks the second, refined self-consistent run, so their difference is less sure.", "r²SCAN": 27.0, "PBEsol": 29.0, "LAK": 27.0}, {"member": "Si in place of Sc at the Σ5 (310)[001] symmetric tilt boundary of Al3Sc (L12), 1.89 per nm²", "note": "The clean boundary has 1.79 fΩ m² in r²SCAN. From its start at the searched site the grains slid by 0.2 Å, and neighbours' distances changed by up to 1.2 Å. So the boundary has changed its form, and the added resistance includes that. In r²SCAN and PBEsol and LAK this cell or the clean one lacks the second, refined self-consistent run, so their difference is less sure.", "r²SCAN": 4.0, "PBEsol": 3.0, "LAK": 5.0}, {"member": "Si in place of Ti at the (011) twin boundary of TiSi2 (C54), 3.53 per nm²", "note": "The clean boundary has 0.827 fΩ m² in r²SCAN. In r²SCAN and PBEsol and LAK this cell or the clean one lacks the second, refined self-consistent run, so their difference is less sure.", "r²SCAN": 99.0, "PBEsol": 106.0, "LAK": 99.0}, {"member": "Si in place of Ti at the (101) twin boundary of TiSi2 (C54), 2.49 per nm²", "note": "The clean boundary has 0.982 fΩ m² in r²SCAN. In r²SCAN and PBEsol and LAK this cell or the clean one lacks the second, refined self-consistent run, so their difference is less sure.", "r²SCAN": 35.0, "PBEsol": 37.0, "LAK": 37.0}, {"member": "Si in place of Ti at the (113) twin boundary of TiSi2 (C54), 2.79 per nm²", "note": "The clean boundary has 1.67 fΩ m² in r²SCAN. In r²SCAN and PBEsol and LAK this cell or the clean one lacks the second, refined self-consistent run, so their difference is less sure.", "r²SCAN": 37.0, "PBEsol": 38.0, "LAK": 37.0}, {"member": "Si in place of Ti at the (131) twin boundary of TiSi2 (C54), 2.74 per nm²", "note": "The clean boundary has 1.94 fΩ m² in r²SCAN. In r²SCAN and PBEsol and LAK this cell or the clean one lacks the second, refined self-consistent run, so their difference is less sure.", "r²SCAN": -7.0, "PBEsol": -6.0, "LAK": -7.0}], "agreement": {"margin": 3.0, "all methods": {"on_each_member's_sign": {"agree": 113, "disagree": 2, "too_close_to_tell": 23}, "on_each_pair's_order": {"agree": 8385, "disagree": 77, "too_close_to_tell": 991}}, "PBEsol against r²SCAN": {"on_each_member's_sign": {"agree": 116, "disagree": 0, "too_close_to_tell": 22}, "on_each_pair's_order": {"agree": 8572, "disagree": 7, "too_close_to_tell": 874}, "mean_difference": -2.01, "mean_absolute_difference_as_percent_of_the_mean_size": 7.2, "mean_absolute_difference_in_changes_between_members_as_percent_of_their_mean_size": 8.3}, "LAK against r²SCAN": {"on_each_member's_sign": {"agree": 117, "disagree": 0, "too_close_to_tell": 21}, "on_each_pair's_order": {"agree": 8597, "disagree": 24, "too_close_to_tell": 832}, "mean_difference": 1.36, "mean_absolute_difference_as_percent_of_the_mean_size": 6.8, "mean_absolute_difference_in_changes_between_members_as_percent_of_their_mean_size": 8.1}, "PBEsol+SOC against r²SCAN": {"on_each_member's_sign": {"agree": 18, "disagree": 0, "too_close_to_tell": 6}, "on_each_pair's_order": {"agree": 236, "disagree": 4, "too_close_to_tell": 36}, "mean_difference": -7.21, "mean_absolute_difference_as_percent_of_the_mean_size": 28.9, "mean_absolute_difference_in_changes_between_members_as_percent_of_their_mean_size": 29.4}}}]}